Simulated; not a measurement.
{"material": "Ag in Al at 450 K", "family": "solutes at the grain boundaries of a chip's metals", "design": {"metal": "Al", "solute": "Ag", "kelvin": 450}, "subject": "A solute's segregation to high-angle grain boundaries of a metal", "method": "The DFT code: r²SCAN with PAW at 420 eV and Gaussian smearing of 0.2 eV, extrapolated to none, with spin where the host is Ni, and a starting spin on solutes that may keep one. One solute lies in a cube of 108 atoms, or at one of three high-angle boundaries in a periodic bicrystal of 88 to 100. The learned potential PET-OMat (or PET-MAD, for O and F in Ni) picks up to four sites at each, and DFT relaxes them. The boundaries' widths, the harmonic vibrations and the thermal expansion come from such a potential. White and Coghlan's isotherm combines the sites. Each energy is corrected, from DFT's stress, for the strain that the cell would release if the grain could swell or the boundary widen. The boundary's stiffness is the potential's.", "check_against_measurements": {"summary": "Fourteen pairs, eleven in Cu or Ni and one each in Al, Pt and Nb, were compared with tracer diffusion, Auger spectra, microanalysis and boundary energies (among them Divinski and co-workers' on Ag, Bi, Ge and Ni in Cu), whose methods can differ by 0.3 eV, and by 0.9 for Fe in Cu. The change between two solutes, which was tested only in Cu and Ni, was 0.28 eV off, against 0.46 for predicting no change (in Cu alone, 0.27 against 0.34), with 17 of 18 large changes in the right direction, and our values were on average 0.2 eV too strong, and up to 0.5, or 0.7 for Co in Nb, a metal that isn't offered because one of our boundaries in it is unsound. The measured values were about 0.6 of ours, so the error grows with the strength, and none stronger than −1.1 eV was checked outside Fe. In Fe, which isn't offered, ten pairs did worse than predicting no change (0.55 against 0.35). Six more pairs, whose measurements are probably only bounds, came out 0.2 to 0.7 eV stronger than those, and nothing checks a solute in Ag, the deepest site or the added volume. The clean boundaries' energies, which the reports print, failed a check against hot metals (0.92 J/m² in Cu, against 0.63).", "properties": {"free energy of segregation to the boundaries": {"bar": "missed, with an error in a change of 0.28 eV on the fourteen pairs that we picked after seeing the measurements and before calculating, which is just at the bar and beats the 0.46 of predicting no change, and of 0.47 eV, with 12 of 18 large changes in the right direction, under the rules as first written, where predicting no change gives 0.39", "least_change_taken_as_resolved": "0.55 eV"}}, "failed": {"a clean boundary's energy": "an error in a change of 0.60 in the logarithm, against a bar of 0.30 and 0.50 for predicting no change"}}, "limits": "Three ordered boundaries stand for a polycrystal's. The sites fill independently, so solutes neither attract nor repel one another, beyond their own images 7 to 10 Å away. Whether the solute would dissolve or precipitate isn't tested. A site is set aside if the boundary rebuilds around it and stays so without the solute. In the small cell one grain can slide about 1 Å towards a solute. Such sites are kept, and their number is rough. A solute with no preference comes out near −0.05 eV, since the sites that are counted can make several monolayers. A solute with spin starts from one state in each cell, and no lower one is sought. In test cells of non-magnetic metals, of which only Cu's had a grain boundary, other starts lowered none by more than 0.13 eV, except Co in Au (0.7 eV).", "values": [{"property": "volume that one dissolved atom adds", "value": 1.893, "unit": "Å³"}, {"property": "free energy of segregation to the boundaries", "value": -0.223, "unit": "eV"}, {"property": "segregation energy at the deepest site that was calculated", "value": -0.273, "unit": "eV"}], "free_energy_of_segregation_eV_by_kelvin": {"400": -0.225, "500": -0.221, "600": -0.218, "700": -0.217, "800": -0.218, "900": -0.221}, "report": "Al is fcc here, with a = 3.993 Å and a bulk modulus of 92 GPa.\nIn the grain, Ag (in place of one Al, 12 neighbours at 2.84 Å and the next at 4.00) changes the volume by +1.89 Å³, or +12% of one Al atom's. The learned potential PET-OMat relaxed that cell, and r²SCAN relaxed it further.\nThe energy to move one Ag from the grain to each site, without vibrations, so that a negative one attracts it. The learned potential PET-OMat picked and first relaxed these sites, and r²SCAN in the DFT code relaxed them further wherever its forces asked for that. A site's number names a place in that clean boundary, and is the same for every solute in this metal. Its count can take in other sites that are nearly alike.\n  Σ5(210) tilt, clean 0.66 J/m² at 0 K:\n    -0.26 eV, counted as 11.2 sites/nm² (in place of one Al, 0.0 Å from site 1, with like sites only 2.54 Å apart, 10 neighbours at 2.53–3.00 Å and the next at 3.86)\n    -0.18 eV, counted as 11.2 sites/nm² (in place of one Al, 0.1 Å from site 3, 11 neighbours at 2.75–3.01 Å and the next at 3.97)\n    -0.12 eV, counted as 5.6 sites/nm² (interstitial, 11 neighbours at 2.53–3.35 Å and the next at 3.94)\n  Σ9(221) tilt, clean 0.61 J/m² at 0 K:\n    -0.27 eV, counted as 8.4 sites/nm² (in place of one Al, 0.0 Å from site 1, with like sites only 2.82 Å apart, 10 neighbours at 2.63–2.87 Å and the next at 3.87)\n    -0.17 eV, counted as 8.4 sites/nm² (in place of one Al, 0.1 Å from site 2, with like sites only 2.82 Å apart, 10 neighbours at 2.65–2.96 Å and the next at 3.92)\n    -0.07 eV, counted as 8.4 sites/nm² (in place of one Al, 0.1 Å from site 7, with like sites only 2.82 Å apart, 11 neighbours at 2.73–2.89 Å and the next at 3.61)\n    +0.38 eV, counted as 8.4 sites/nm² (interstitial, with like sites only 2.13 Å apart, 9 neighbours at 2.45–2.99 Å and the next at 3.44)\n  Σ5(100) twist, clean 0.49 J/m² at 0 K:\n    -0.26 eV, counted as 20.1 sites/nm² (in place of one Al, 0.1 Å from site 1, with like sites only 2.62 Å apart, 10 neighbours at 2.60–2.98 Å and the next at 3.69)\n    -0.04 eV, counted as 5.0 sites/nm² (in place of one Al, 0.1 Å from site 2, 12 neighbours at 2.86–3.03 Å and the next at 3.98)\n    -0.01 eV, counted as 20.1 sites/nm² (in place of one Al, 0.1 Å from site 3, with like sites only 2.79 Å apart, 12 neighbours at 2.73–2.95 Å and the next at 3.94)\nTo the three boundaries together, at 450 K and a quarter of a monolayer, the free energy of segregation is -0.22 eV. It would be -0.26 without the vibrations and thermal expansion, which are the learned potential's, on the structures that it relaxed.", "cells": [{"cell": "clean grain", "dft_version": "0.2.0", "k_mesh": [8, 8, 8], "energy_eV": -58364.29508489518, "stress_GPa": [[-0.036, 0.0, -0.0], [0.0, -0.036, 0.0], [-0.0, 0.0, -0.036]], "total_site_moment_bohr_magnetons": 0.0, "start_made_by": "the ideal lattice", "start_angstrom": {"symbols": ["Al", "Al", "Al", "Al", "Al", "Al", "Al", "Al", "Al", "Al", "Al", "Al", "Al", "Al", "Al", "Al", "Al", "Al", "Al", "Al", "Al", "Al", "Al", "Al", "Al", "Al", "Al", "Al", "Al", "Al", "Al", "Al", "Al", "Al", "Al", "Al", "Al", "Al", "Al", "Al", "Al", "Al", "Al", "Al", "Al", "Al", "Al", "Al", "Al", "Al", "Al", "Al", "Al", "Al", "Al", "Al", "Al", "Al", "Al", "Al", "Al", "Al", "Al", "Al", "Al", "Al", "Al", "Al", "Al", "Al", "Al", "Al", "Al", "Al", "Al", "Al", "Al", "Al", "Al", "Al", "Al", "Al", "Al", "Al", "Al", "Al", "Al", "Al", "Al", "Al", "Al", "Al", "Al", "Al", "Al", "Al", "Al", "Al", "Al", "Al", "Al", "Al", "Al", "Al", "Al", "Al", "Al", "Al"], "cell": [[11.9796, 0.0, 0.0], [0.0, 11.9796, 0.0], [0.0, 0.0, 11.9796]], "positions": [[0.0, 0.0, 0.0], [0.0, 1.9966, 1.9966], [1.9966, 0.0, 1.9966], [1.9966, 1.9966, 0.0], [0.0, 0.0, 3.9932], [0.0, 1.9966, 5.9898], [1.9966, 0.0, 5.9898], [1.9966, 1.9966, 3.9932], [0.0, 0.0, 7.9864], [0.0, 1.9966, 9.983], [1.9966, 0.0, 9.983], [1.9966, 1.9966, 7.9864], [0.0, 3.9932, 0.0], [0.0, 5.9898, 1.9966], [1.9966, 3.9932, 1.9966], [1.9966, 5.9898, 0.0], [0.0, 3.9932, 3.9932], [0.0, 5.9898, 5.9898], [1.9966, 3.9932, 5.9898], [1.9966, 5.9898, 3.9932], [0.0, 3.9932, 7.9864], [0.0, 5.9898, 9.983], [1.9966, 3.9932, 9.983], [1.9966, 5.9898, 7.9864], [0.0, 7.9864, 0.0], [0.0, 9.983, 1.9966], [1.9966, 7.9864, 1.9966], [1.9966, 9.983, 0.0], [0.0, 7.9864, 3.9932], [0.0, 9.983, 5.9898], [1.9966, 7.9864, 5.9898], [1.9966, 9.983, 3.9932], [0.0, 7.9864, 7.9864], [0.0, 9.983, 9.983], [1.9966, 7.9864, 9.983], [1.9966, 9.983, 7.9864], [3.9932, 0.0, 0.0], [3.9932, 1.9966, 1.9966], [5.9898, 0.0, 1.9966], [5.9898, 1.9966, 0.0], [3.9932, 0.0, 3.9932], [3.9932, 1.9966, 5.9898], [5.9898, 0.0, 5.9898], [5.9898, 1.9966, 3.9932], [3.9932, 0.0, 7.9864], [3.9932, 1.9966, 9.983], [5.9898, 0.0, 9.983], [5.9898, 1.9966, 7.9864], [3.9932, 3.9932, 0.0], [3.9932, 5.9898, 1.9966], [5.9898, 3.9932, 1.9966], [5.9898, 5.9898, 0.0], [3.9932, 3.9932, 3.9932], [3.9932, 5.9898, 5.9898], [5.9898, 3.9932, 5.9898], [5.9898, 5.9898, 3.9932], [3.9932, 3.9932, 7.9864], [3.9932, 5.9898, 9.983], [5.9898, 3.9932, 9.983], [5.9898, 5.9898, 7.9864], [3.9932, 7.9864, 0.0], [3.9932, 9.983, 1.9966], [5.9898, 7.9864, 1.9966], [5.9898, 9.983, 0.0], [3.9932, 7.9864, 3.9932], [3.9932, 9.983, 5.9898], [5.9898, 7.9864, 5.9898], [5.9898, 9.983, 3.9932], [3.9932, 7.9864, 7.9864], [3.9932, 9.983, 9.983], [5.9898, 7.9864, 9.983], [5.9898, 9.983, 7.9864], [7.9864, 0.0, 0.0], [7.9864, 1.9966, 1.9966], [9.983, 0.0, 1.9966], [9.983, 1.9966, 0.0], [7.9864, 0.0, 3.9932], [7.9864, 1.9966, 5.9898], [9.983, 0.0, 5.9898], [9.983, 1.9966, 3.9932], [7.9864, 0.0, 7.9864], [7.9864, 1.9966, 9.983], [9.983, 0.0, 9.983], [9.983, 1.9966, 7.9864], [7.9864, 3.9932, 0.0], [7.9864, 5.9898, 1.9966], [9.983, 3.9932, 1.9966], [9.983, 5.9898, 0.0], [7.9864, 3.9932, 3.9932], [7.9864, 5.9898, 5.9898], [9.983, 3.9932, 5.9898], [9.983, 5.9898, 3.9932], [7.9864, 3.9932, 7.9864], [7.9864, 5.9898, 9.983], [9.983, 3.9932, 9.983], [9.983, 5.9898, 7.9864], [7.9864, 7.9864, 0.0], [7.9864, 9.983, 1.9966], [9.983, 7.9864, 1.9966], [9.983, 9.983, 0.0], [7.9864, 7.9864, 3.9932], [7.9864, 9.983, 5.9898], [9.983, 7.9864, 5.9898], [9.983, 9.983, 3.9932], [7.9864, 7.9864, 7.9864], [7.9864, 9.983, 9.983], [9.983, 7.9864, 9.983], [9.983, 9.983, 7.9864]]}, "relaxed_by_dft_angstrom": {"symbols": ["Al", "Al", "Al", "Al", "Al", "Al", "Al", "Al", "Al", "Al", "Al", "Al", "Al", "Al", "Al", "Al", "Al", "Al", "Al", "Al", "Al", "Al", "Al", "Al", "Al", "Al", "Al", "Al", "Al", "Al", "Al", "Al", "Al", "Al", "Al", "Al", "Al", "Al", "Al", "Al", "Al", "Al", "Al", "Al", "Al", "Al", "Al", "Al", "Al", "Al", "Al", "Al", "Al", "Al", "Al", "Al", "Al", "Al", "Al", "Al", "Al", "Al", "Al", "Al", "Al", "Al", "Al", "Al", "Al", "Al", "Al", "Al", "Al", "Al", "Al", "Al", "Al", "Al", "Al", "Al", "Al", "Al", "Al", "Al", "Al", "Al", "Al", "Al", "Al", "Al", "Al", "Al", "Al", "Al", "Al", "Al", "Al", "Al", "Al", "Al", "Al", "Al", "Al", "Al", "Al", "Al", "Al", "Al"], "cell": [[11.9796, 0.0, 0.0], [0.0, 11.9796, 0.0], [0.0, 0.0, 11.9796]], "positions": [[0.0, 0.0, -0.0], [0.0, 1.9966, 1.9966], [1.9966, 0.0, 1.9966], [1.9966, 1.9966, -0.0], [0.0, 0.0, 3.9932], [0.0, 1.9966, 5.9898], [1.9966, 0.0, 5.9898], [1.9966, 1.9966, 3.9932], [0.0, 0.0, 7.9864], [0.0, 1.9966, 9.983], [1.9966, 0.0, 9.983], [1.9966, 1.9966, 7.9864], [0.0, 3.9932, -0.0], [0.0, 5.9898, 1.9966], [1.9966, 3.9932, 1.9966], [1.9966, 5.9898, -0.0], [0.0, 3.9932, 3.9932], [0.0, 5.9898, 5.9898], [1.9966, 3.9932, 5.9898], [1.9966, 5.9898, 3.9932], [0.0, 3.9932, 7.9864], [0.0, 5.9898, 9.983], [1.9966, 3.9932, 9.983], [1.9966, 5.9898, 7.9864], [0.0, 7.9864, -0.0], [0.0, 9.983, 1.9966], [1.9966, 7.9864, 1.9966], [1.9966, 9.983, -0.0], [0.0, 7.9864, 3.9932], [0.0, 9.983, 5.9898], [1.9966, 7.9864, 5.9898], [1.9966, 9.983, 3.9932], [0.0, 7.9864, 7.9864], [0.0, 9.983, 9.983], [1.9966, 7.9864, 9.983], [1.9966, 9.983, 7.9864], [3.9932, 0.0, -0.0], [3.9932, 1.9966, 1.9966], [5.9898, 0.0, 1.9966], [5.9898, 1.9966, -0.0], [3.9932, 0.0, 3.9932], [3.9932, 1.9966, 5.9898], [5.9898, 0.0, 5.9898], [5.9898, 1.9966, 3.9932], [3.9932, 0.0, 7.9864], [3.9932, 1.9966, 9.983], [5.9898, 0.0, 9.983], [5.9898, 1.9966, 7.9864], [3.9932, 3.9932, -0.0], [3.9932, 5.9898, 1.9966], [5.9898, 3.9932, 1.9966], [5.9898, 5.9898, -0.0], [3.9932, 3.9932, 3.9932], [3.9932, 5.9898, 5.9898], [5.9898, 3.9932, 5.9898], [5.9898, 5.9898, 3.9932], [3.9932, 3.9932, 7.9864], [3.9932, 5.9898, 9.983], [5.9898, 3.9932, 9.983], [5.9898, 5.9898, 7.9864], [3.9932, 7.9864, -0.0], [3.9932, 9.983, 1.9966], [5.9898, 7.9864, 1.9966], [5.9898, 9.983, -0.0], [3.9932, 7.9864, 3.9932], [3.9932, 9.983, 5.9898], [5.9898, 7.9864, 5.9898], [5.9898, 9.983, 3.9932], [3.9932, 7.9864, 7.9864], [3.9932, 9.983, 9.983], [5.9898, 7.9864, 9.983], [5.9898, 9.983, 7.9864], [7.9864, 0.0, -0.0], [7.9864, 1.9966, 1.9966], [9.983, 0.0, 1.9966], [9.983, 1.9966, -0.0], [7.9864, 0.0, 3.9932], [7.9864, 1.9966, 5.9898], [9.983, 0.0, 5.9898], [9.983, 1.9966, 3.9932], [7.9864, 0.0, 7.9864], [7.9864, 1.9966, 9.983], [9.983, 0.0, 9.983], [9.983, 1.9966, 7.9864], [7.9864, 3.9932, -0.0], [7.9864, 5.9898, 1.9966], [9.983, 3.9932, 1.9966], [9.983, 5.9898, -0.0], [7.9864, 3.9932, 3.9932], [7.9864, 5.9898, 5.9898], [9.983, 3.9932, 5.9898], [9.983, 5.9898, 3.9932], [7.9864, 3.9932, 7.9864], [7.9864, 5.9898, 9.983], [9.983, 3.9932, 9.983], [9.983, 5.9898, 7.9864], [7.9864, 7.9864, -0.0], [7.9864, 9.983, 1.9966], [9.983, 7.9864, 1.9966], [9.983, 9.983, -0.0], [7.9864, 7.9864, 3.9932], [7.9864, 9.983, 5.9898], [9.983, 7.9864, 5.9898], [9.983, 9.983, 3.9932], [7.9864, 7.9864, 7.9864], [7.9864, 9.983, 9.983], [9.983, 7.9864, 9.983], [9.983, 9.983, 7.9864]]}}, {"cell": "grain with one Ag", "site": "in place of one Al, 12 neighbours at 2.84 Å and the next at 4.00", "energy_from_the_grain_eV": 0.0, "k_mesh": [8, 8, 8], "energy_eV": -65427.62473399896, "stress_GPa": [[-0.1371, 0.0, -0.0], [0.0, -0.1371, -0.0], [-0.0, -0.0, -0.1371]], "total_site_moment_bohr_magnetons": 0.0, "start_made_by": "relaxation in the learned potential PET-OMat", "start_angstrom": {"symbols": ["Ag", "Al", "Al", "Al", "Al", "Al", "Al", "Al", "Al", "Al", "Al", "Al", "Al", "Al", "Al", "Al", "Al", "Al", "Al", "Al", "Al", "Al", "Al", "Al", "Al", "Al", "Al", "Al", "Al", "Al", "Al", "Al", "Al", "Al", "Al", "Al", "Al", "Al", "Al", "Al", "Al", "Al", "Al", "Al", "Al", "Al", "Al", "Al", "Al", "Al", "Al", "Al", "Al", "Al", "Al", "Al", "Al", "Al", "Al", "Al", "Al", "Al", "Al", "Al", "Al", "Al", "Al", "Al", "Al", "Al", "Al", "Al", "Al", "Al", "Al", "Al", "Al", "Al", "Al", "Al", "Al", "Al", "Al", "Al", "Al", "Al", "Al", "Al", "Al", "Al", "Al", "Al", "Al", "Al", "Al", "Al", "Al", "Al", "Al", "Al", "Al", "Al", "Al", "Al", "Al", "Al", "Al", "Al"], "cell": [[11.9796, 0.0, 0.0], [0.0, 11.9796, 0.0], [0.0, 0.0, 11.9796]], "positions": [[0.001141, 0.002503, 0.005775], [0.001141, 2.014691, 2.017963], [2.01333, 0.002503, 2.017963], [2.01333, 2.014691, 0.005775], [0.001141, 0.002503, 4.003382], [0.001141, 2.000387, 5.995575], [1.999025, 0.002503, 5.995575], [1.997789, 1.99915, 3.998379], [0.001141, 0.002503, 7.987768], [0.001141, 2.014691, 9.973187], [2.01333, 0.002503, 9.973187], [1.997789, 1.99915, 7.992771], [0.001141, 4.00011, 0.005775], [0.001141, 5.992303, 2.003659], [1.997789, 3.995107, 2.002422], [1.999025, 5.992303, 0.005775], [0.001141, 4.002238, 4.00551], [0.001141, 5.992303, 5.995575], [2.000219, 3.996798, 5.995575], [2.000219, 5.992303, 4.00007], [0.001141, 4.002238, 7.985641], [0.001141, 5.992303, 9.987491], [1.997789, 3.995107, 9.988728], [2.000219, 5.992303, 7.99108], [0.001141, 7.984496, 0.005775], [0.001141, 9.969915, 2.017963], [1.997789, 7.989499, 2.002422], [2.01333, 9.969915, 0.005775], [0.001141, 7.982369, 4.00551], [0.001141, 9.984219, 5.995575], [2.000219, 7.987808, 5.995575], [1.997789, 9.985456, 3.998379], [0.001141, 7.982369, 7.985641], [0.001141, 9.969915, 9.973187], [1.997789, 7.989499, 9.988728], [1.997789, 9.985456, 7.992771], [3.998748, 0.002503, 0.005775], [3.993745, 1.99915, 2.002422], [5.990941, 0.002503, 2.003659], [5.990941, 2.000387, 0.005775], [4.000876, 0.002503, 4.00551], [3.995436, 2.001581, 5.995575], [5.990941, 0.002503, 5.995575], [5.990941, 2.001581, 4.00007], [4.000876, 0.002503, 7.985641], [3.993745, 1.99915, 9.988728], [5.990941, 0.002503, 9.987491], [5.990941, 2.001581, 7.99108], [4.000876, 4.002238, 0.005775], [3.995436, 5.992303, 2.004853], [5.990941, 3.996798, 2.004853], [5.990941, 5.992303, 0.005775], [3.994166, 3.995528, 3.9988], [3.996068, 5.992303, 5.995575], [5.990941, 3.997429, 5.995575], [5.990941, 5.992303, 4.000701], [3.994166, 3.995528, 7.992351], [3.995436, 5.992303, 9.986297], [5.990941, 3.996798, 9.986297], [5.990941, 5.992303, 7.990449], [4.000876, 7.982369, 0.005775], [3.993745, 9.985456, 2.002422], [5.990941, 7.987808, 2.004853], [5.990941, 9.984219, 0.005775], [3.994166, 7.989079, 3.9988], [3.995436, 9.983025, 5.995575], [5.990941, 7.987177, 5.995575], [5.990941, 9.983025, 4.00007], [3.994166, 7.989079, 7.992351], [3.993745, 9.985456, 9.988728], [5.990941, 7.987808, 9.986297], [5.990941, 9.983025, 7.99108], [7.983134, 0.002503, 0.005775], [7.988138, 1.99915, 2.002422], [9.968553, 0.002503, 2.017963], [9.968553, 2.014691, 0.005775], [7.981007, 0.002503, 4.00551], [7.986446, 2.001581, 5.995575], [9.982857, 0.002503, 5.995575], [9.984094, 1.99915, 3.998379], [7.981007, 0.002503, 7.985641], [7.988138, 1.99915, 9.988728], [9.968553, 0.002503, 9.973187], [9.984094, 1.99915, 7.992771], [7.981007, 4.002238, 0.005775], [7.986446, 5.992303, 2.004853], [9.984094, 3.995107, 2.002422], [9.982857, 5.992303, 0.005775], [7.987717, 3.995528, 3.9988], [7.985815, 5.992303, 5.995575], [9.981663, 3.996798, 5.995575], [9.981663, 5.992303, 4.00007], [7.987717, 3.995528, 7.992351], [7.986446, 5.992303, 9.986297], [9.984094, 3.995107, 9.988728], [9.981663, 5.992303, 7.99108], [7.981007, 7.982369, 0.005775], [7.988138, 9.985456, 2.002422], [9.984094, 7.989499, 2.002422], [9.968553, 9.969915, 0.005775], [7.987717, 7.989079, 3.9988], [7.986446, 9.983025, 5.995575], [9.981663, 7.987808, 5.995575], [9.984094, 9.985456, 3.998379], [7.987717, 7.989079, 7.992351], [7.988138, 9.985456, 9.988728], [9.984094, 7.989499, 9.988728], [9.984094, 9.985456, 7.992771]]}, "relaxed_by_dft_angstrom": {"symbols": ["Ag", "Al", "Al", "Al", "Al", "Al", "Al", "Al", "Al", "Al", "Al", "Al", "Al", "Al", "Al", "Al", "Al", "Al", "Al", "Al", "Al", "Al", "Al", "Al", "Al", "Al", "Al", "Al", "Al", "Al", "Al", "Al", "Al", "Al", "Al", "Al", "Al", "Al", "Al", "Al", "Al", "Al", "Al", "Al", "Al", "Al", "Al", "Al", "Al", "Al", "Al", "Al", "Al", "Al", "Al", "Al", "Al", "Al", "Al", "Al", "Al", "Al", "Al", "Al", "Al", "Al", "Al", "Al", "Al", "Al", "Al", "Al", "Al", "Al", "Al", "Al", "Al", "Al", "Al", "Al", "Al", "Al", "Al", "Al", "Al", "Al", "Al", "Al", "Al", "Al", "Al", "Al", "Al", "Al", "Al", "Al", "Al", "Al", "Al", "Al", "Al", "Al", "Al", "Al", "Al", "Al", "Al", "Al"], "cell": [[11.9796, 0.0, 0.0], [0.0, 11.9796, 0.0], [0.0, 0.0, 11.9796]], "positions": [[0.001141, 0.002503, 0.005775], [0.001141, 2.008067, 2.011339], [2.006705, 0.002503, 2.011339], [2.006705, 2.008067, 0.005775], [0.001141, 0.002503, 4.00941], [0.001141, 2.001402, 5.995575], [2.00004, 0.002503, 5.995575], [1.997863, 1.999225, 3.999515], [0.001141, 0.002503, 7.98174], [0.001141, 2.008067, 9.979811], [2.006705, 0.002503, 9.979811], [1.997863, 1.999225, 7.991636], [0.001141, 4.006138, 0.005775], [0.001141, 5.992303, 2.004674], [1.997863, 3.996243, 2.002497], [2.00004, 5.992303, 0.005775], [0.001141, 4.000964, 4.004236], [0.001141, 5.992303, 5.995575], [2.000981, 3.99776, 5.995575], [2.000981, 5.992303, 4.001032], [0.001141, 4.000964, 7.986914], [0.001141, 5.992303, 9.986476], [1.997863, 3.996243, 9.988653], [2.000981, 5.992303, 7.990118], [0.001141, 7.978468, 0.005775], [0.001141, 9.976539, 2.011339], [1.997863, 7.988364, 2.002497], [2.006705, 9.976539, 0.005775], [0.001141, 7.983642, 4.004236], [0.001141, 9.983204, 5.995575], [2.000981, 7.986846, 5.995575], [1.997863, 9.985381, 3.999515], [0.001141, 7.983642, 7.986914], [0.001141, 9.976539, 9.979811], [1.997863, 7.988364, 9.988653], [1.997863, 9.985381, 7.991636], [4.004776, 0.002503, 0.005775], [3.994881, 1.999225, 2.002497], [5.990941, 0.002503, 2.004674], [5.990941, 2.001402, 0.005775], [3.999602, 0.002503, 4.004236], [3.996398, 2.002343, 5.995575], [5.990941, 0.002503, 5.995575], [5.990941, 2.002343, 4.001032], [3.999602, 0.002503, 7.986914], [3.994881, 1.999225, 9.988653], [5.990941, 0.002503, 9.986476], [5.990941, 2.002343, 7.990118], [3.999602, 4.000964, 0.005775], [3.996398, 5.992303, 2.005615], [5.990941, 3.99776, 2.005615], [5.990941, 5.992303, 0.005775], [3.994111, 3.995473, 3.998745], [3.998039, 5.992303, 5.995575], [5.990941, 3.999401, 5.995575], [5.990941, 5.992303, 4.002673], [3.994111, 3.995473, 7.992405], [3.996398, 5.992303, 9.985536], [5.990941, 3.99776, 9.985536], [5.990941, 5.992303, 7.988478], [3.999602, 7.983642, 0.005775], [3.994881, 9.985381, 2.002497], [5.990941, 7.986846, 2.005615], [5.990941, 9.983204, 0.005775], [3.994111, 7.989133, 3.998745], [3.996398, 9.982264, 5.995575], [5.990941, 7.985206, 5.995575], [5.990941, 9.982264, 4.001032], [3.994111, 7.989133, 7.992405], [3.994881, 9.985381, 9.988653], [5.990941, 7.986846, 9.985536], [5.990941, 9.982264, 7.990118], [7.977106, 0.002503, 0.005775], [7.987002, 1.999225, 2.002497], [9.975177, 0.002503, 2.011339], [9.975177, 2.008067, 0.005775], [7.98228, 0.002503, 4.004236], [7.985484, 2.002343, 5.995575], [9.981842, 0.002503, 5.995575], [9.984019, 1.999225, 3.999515], [7.98228, 0.002503, 7.986914], [7.987002, 1.999225, 9.988653], [9.975177, 0.002503, 9.979811], [9.984019, 1.999225, 7.991636], [7.98228, 4.000964, 0.005775], [7.985484, 5.992303, 2.005615], [9.984019, 3.996243, 2.002497], [9.981842, 5.992303, 0.005775], [7.987771, 3.995473, 3.998745], [7.983844, 5.992303, 5.995575], [9.980902, 3.99776, 5.995575], [9.980902, 5.992303, 4.001032], [7.987771, 3.995473, 7.992405], [7.985484, 5.992303, 9.985536], [9.984019, 3.996243, 9.988653], [9.980902, 5.992303, 7.990118], [7.98228, 7.983642, 0.005775], [7.987002, 9.985381, 2.002497], [9.984019, 7.988364, 2.002497], [9.975177, 9.976539, 0.005775], [7.987771, 7.989133, 3.998745], [7.985484, 9.982264, 5.995575], [9.980902, 7.986846, 5.995575], [9.984019, 9.985381, 3.999515], [7.987771, 7.989133, 7.992405], [7.987002, 9.985381, 9.988653], [9.984019, 7.988364, 9.988653], [9.984019, 9.985381, 7.991636]]}}, {"cell": "clean Σ5(210) tilt boundary", "dft_version": "0.2.0", "k_mesh": [6, 6, 3], "energy_eV": -47550.19484533505, "stress_GPa": [[1.1474, -0.0081, -0.0305], [-0.0081, 1.0438, -0.0202], [-0.0305, -0.0202, -0.1638]], "total_site_moment_bohr_magnetons": 0.0, "start_made_by": "relaxation in the learned potential PET-OMat", "start_angstrom": {"symbols": ["Al", "Al", "Al", "Al", "Al", "Al", "Al", "Al", "Al", "Al", "Al", "Al", "Al", "Al", "Al", "Al", "Al", "Al", "Al", "Al", "Al", "Al", "Al", "Al", "Al", "Al", "Al", "Al", "Al", "Al", "Al", "Al", "Al", "Al", "Al", "Al", "Al", "Al", "Al", "Al", "Al", "Al", "Al", "Al", "Al", "Al", "Al", "Al", "Al", "Al", "Al", "Al", "Al", "Al", "Al", "Al", "Al", "Al", "Al", "Al", "Al", "Al", "Al", "Al", "Al", "Al", "Al", "Al", "Al", "Al", "Al", "Al", "Al", "Al", "Al", "Al", "Al", "Al", "Al", "Al", "Al", "Al", "Al", "Al", "Al", "Al", "Al", "Al"], "cell": [[7.9864, 0.0, 0.0], [0.0, 8.929067, 0.0], [1.963323, -0.967316, 20.647925]], "positions": [[3.969121, 7.983656, 16.327994], [3.970422, 5.319845, 17.03033], [1.972177, 7.093885, 17.963649], [1.97211, 4.444408, 18.904418], [3.968736, 6.201106, 19.753597], [9.958331, -0.945847, 20.659217], [2.005004, 1.803582, 0.916911], [4.00163, 3.560279, 1.76609], [4.001562, 0.910802, 2.706859], [2.003317, 2.684842, 3.640178], [2.004619, 0.021032, 4.342514], [1.979569, 6.159783, 15.052795], [3.98274, 8.010216, 13.777139], [1.985715, 0.882248, 13.066823], [1.986866, 7.1207, 12.142896], [3.984285, 0.014464, 11.191094], [7.97837, 6.23461, 10.335254], [1.989455, 7.990224, 9.479414], [3.986874, 0.883988, 8.527612], [3.988024, 7.122439, 7.603685], [1.990999, -0.005528, 6.893369], [3.99417, 1.844905, 5.617713], [5.965721, 3.519122, 16.327994], [5.967022, 0.855312, 17.03033], [3.968777, 2.629352, 17.963649], [3.96871, -0.020125, 18.904418], [5.965336, 1.736572, 19.753597], [3.968531, 3.518686, 20.659217], [4.001604, 6.268115, 0.916911], [5.99823, 8.024813, 1.76609], [5.998162, 5.375336, 2.706859], [3.999917, 7.149376, 3.640178], [4.001219, 4.485565, 4.342514], [3.976169, 1.695249, 15.052795], [5.97934, 3.545683, 13.777139], [3.982315, 5.346782, 13.066823], [3.983466, 2.656167, 12.142896], [5.980885, 4.478997, 11.191094], [1.98857, 1.770077, 10.335254], [3.986055, 3.52569, 9.479414], [5.983474, 5.348521, 8.527612], [5.984624, 2.657906, 7.603685], [3.987599, 4.459005, 6.893369], [5.99077, 6.309438, 5.617713], [7.962321, 7.983656, 16.327994], [7.963622, 5.319845, 17.03033], [5.965377, 7.093885, 17.963649], [5.96531, 4.444408, 18.904418], [7.961936, 6.201106, 19.753597], [5.965131, -0.945847, 20.659217], [5.998204, 1.803582, 0.916911], [7.99483, 3.560279, 1.76609], [7.994762, 0.910802, 2.706859], [5.996517, 2.684842, 3.640178], [5.997819, 0.021032, 4.342514], [5.972769, 6.159783, 15.052795], [7.97594, 8.010216, 13.777139], [5.978915, 0.882248, 13.066823], [5.980066, 7.1207, 12.142896], [7.977485, 0.014464, 11.191094], [3.98517, 6.23461, 10.335254], [5.982655, 7.990224, 9.479414], [7.980074, 0.883988, 8.527612], [7.981224, 7.122439, 7.603685], [5.984199, -0.005528, 6.893369], [7.98737, 1.844905, 5.617713], [1.972521, 3.519122, 16.327994], [1.973822, 0.855312, 17.03033], [7.961977, 2.629352, 17.963649], [7.96191, -0.020125, 18.904418], [1.972136, 1.736572, 19.753597], [7.961731, 3.518686, 20.659217], [7.994804, 6.268115, 0.916911], [2.00503, 8.024813, 1.76609], [2.004962, 5.375336, 2.706859], [7.993117, 7.149376, 3.640178], [7.994419, 4.485565, 4.342514], [7.969369, 1.695249, 15.052795], [1.98614, 3.545683, 13.777139], [7.975515, 5.346782, 13.066823], [7.976666, 2.656167, 12.142896], [1.987685, 4.478997, 11.191094], [5.98177, 1.770077, 10.335254], [7.979255, 3.52569, 9.479414], [1.990274, 5.348521, 8.527612], [1.991424, 2.657906, 7.603685], [7.980799, 4.459005, 6.893369], [1.99757, 6.309438, 5.617713]]}, "relaxed_by_dft_angstrom": {"symbols": ["Al", "Al", "Al", "Al", "Al", "Al", "Al", "Al", "Al", "Al", "Al", "Al", "Al", "Al", "Al", "Al", "Al", "Al", "Al", "Al", "Al", "Al", "Al", "Al", "Al", "Al", "Al", "Al", "Al", "Al", "Al", "Al", "Al", "Al", "Al", "Al", "Al", "Al", "Al", "Al", "Al", "Al", "Al", "Al", "Al", "Al", "Al", "Al", "Al", "Al", "Al", "Al", "Al", "Al", "Al", "Al", "Al", "Al", "Al", "Al", "Al", "Al", "Al", "Al", "Al", "Al", "Al", "Al", "Al", "Al", "Al", "Al", "Al", "Al", "Al", "Al", "Al", "Al", "Al", "Al", "Al", "Al", "Al", "Al", "Al", "Al", "Al", "Al"], "cell": [[7.9864, 0.0, 0.0], [0.0, 8.929067, 0.0], [1.963323, -0.967316, 20.647925]], "positions": [[3.97259, 7.97898, 16.325213], [3.972203, 5.308927, 17.015453], [1.974022, 7.07277, 17.953382], [1.972997, 4.421212, 18.898987], [3.969067, 6.188509, 19.753048], [9.958331, -0.945848, 20.659217], [2.004673, 1.816178, 0.91746], [4.000743, 3.583476, 1.771521], [3.999718, 0.931918, 2.717126], [2.001537, 2.695761, 3.655055], [2.00115, 0.025707, 4.345295], [1.978063, 6.17674, 15.056726], [3.980667, 8.007582, 13.782592], [1.9841, 0.87279, 13.089037], [1.985766, 7.104908, 12.143829], [3.983712, 0.001213, 11.19996], [7.97837, 6.234611, 10.335254], [1.990027, 8.003474, 9.470548], [3.987973, 0.89978, 8.526679], [3.98964, 7.131898, 7.581471], [1.993072, -0.002894, 6.887916], [3.995676, 1.827947, 5.613782], [5.96919, 3.514447, 16.325213], [5.968803, 0.844393, 17.015453], [3.970622, 2.608236, 17.953382], [3.969597, -0.043322, 18.898987], [5.965667, 1.723976, 19.753048], [3.968531, 3.518686, 20.659217], [4.001273, 6.280712, 0.91746], [5.997343, 8.04801, 1.771521], [5.996318, 5.396451, 2.717126], [3.998137, 7.160294, 3.655055], [3.99775, 4.490241, 4.345295], [3.974663, 1.712207, 15.056726], [5.977267, 3.543048, 13.782592], [3.9807, 5.337323, 13.089037], [3.982366, 2.640374, 12.143829], [5.980312, 4.465747, 11.19996], [1.98857, 1.770077, 10.335254], [3.986627, 3.538941, 9.470548], [5.984573, 5.364313, 8.526679], [5.98624, 2.667364, 7.581471], [3.989672, 4.461639, 6.887916], [5.992276, 6.292481, 5.613782], [7.96579, 7.97898, 16.325213], [7.965403, 5.308927, 17.015453], [5.967222, 7.07277, 17.953382], [5.966197, 4.421212, 18.898987], [7.962267, 6.188509, 19.753048], [5.965131, -0.945848, 20.659217], [5.997873, 1.816178, 0.91746], [7.993943, 3.583476, 1.771521], [7.992918, 0.931918, 2.717126], [5.994737, 2.695761, 3.655055], [5.99435, 0.025707, 4.345295], [5.971263, 6.17674, 15.056726], [7.973867, 8.007582, 13.782592], [5.9773, 0.87279, 13.089037], [5.978966, 7.104908, 12.143829], [7.976912, 0.001213, 11.19996], [3.98517, 6.234611, 10.335254], [5.983227, 8.003474, 9.470548], [7.981173, 0.89978, 8.526679], [7.98284, 7.131898, 7.581471], [5.986272, -0.002894, 6.887916], [7.988876, 1.827947, 5.613782], [1.97599, 3.514447, 16.325213], [1.975603, 0.844393, 17.015453], [7.963822, 2.608236, 17.953382], [7.962797, -0.043322, 18.898987], [1.972467, 1.723976, 19.753048], [7.961731, 3.518686, 20.659217], [7.994473, 6.280712, 0.91746], [2.004143, 8.04801, 1.771521], [2.003118, 5.396451, 2.717126], [7.991337, 7.160294, 3.655055], [7.99095, 4.490241, 4.345295], [7.967863, 1.712207, 15.056726], [1.984067, 3.543048, 13.782592], [7.9739, 5.337323, 13.089037], [7.975566, 2.640374, 12.143829], [1.987112, 4.465747, 11.19996], [5.98177, 1.770077, 10.335254], [7.979827, 3.538941, 9.470548], [1.991373, 5.364313, 8.526679], [1.99304, 2.667364, 7.581471], [7.982872, 4.461639, 6.887916], [1.999076, 6.292481, 5.613782]]}}, {"cell": "Σ5(210) tilt boundary with one Ag", "site": "in place of one Al, 0.0 Å from site 1, with like sites only 2.54 Å apart, 10 neighbours at 2.53–3.00 Å and the next at 3.86", "energy_from_the_grain_eV": -0.261, "k_mesh": [6, 6, 3], "energy_eV": -54613.785892367254, "stress_GPa": [[1.0813, -0.0033, -0.0366], [-0.0033, 1.0002, 0.0125], [-0.0366, 0.0125, -0.1313]], "total_site_moment_bohr_magnetons": 0.0, "start_made_by": "relaxation in the learned potential PET-OMat", "start_angstrom": {"symbols": ["Al", "Al", "Al", "Al", "Al", "Al", "Al", "Al", "Al", "Al", "Al", "Al", "Al", "Al", "Al", "Al", "Al", "Al", "Al", "Al", "Al", "Al", "Al", "Al", "Al", "Al", "Al", "Al", "Al", "Al", "Al", "Al", "Al", "Al", "Al", "Al", "Al", "Al", "Al", "Al", "Al", "Al", "Al", "Al", "Al", "Al", "Al", "Al", "Al", "Al", "Al", "Al", "Al", "Al", "Ag", "Al", "Al", "Al", "Al", "Al", "Al", "Al", "Al", "Al", "Al", "Al", "Al", "Al", "Al", "Al", "Al", "Al", "Al", "Al", "Al", "Al", "Al", "Al", "Al", "Al", "Al", "Al", "Al", "Al", "Al", "Al", "Al", "Al"], "cell": [[7.9864, 0.0, 0.0], [0.0, 8.929067, 0.0], [1.963323, -0.967316, 20.647925]], "positions": [[3.967823, 7.983478, 16.329435], [3.968836, 5.312689, 17.01793], [1.972184, 7.078303, 17.958577], [1.973909, 4.431047, 18.90624], [3.966979, 6.201427, 19.762966], [9.952394, -0.933414, 20.66896], [2.002673, 1.832018, 0.912484], [4.004334, 3.593362, 1.783514], [3.983851, 0.944521, 2.716678], [1.998416, 2.70137, 3.656567], [1.995969, 0.032162, 4.349425], [1.975893, 6.179632, 15.063755], [3.984777, 8.009291, 13.785863], [1.987541, 0.873048, 13.092488], [1.989606, 7.106393, 12.147333], [3.990343, -6.3e-05, 11.198774], [7.980855, 6.234154, 10.338413], [1.994361, 8.007054, 9.47211], [4.004617, 0.892947, 8.516221], [3.990687, 7.127525, 7.583334], [1.996099, 0.001787, 6.892247], [3.961372, 1.835017, 5.631452], [5.965734, 3.518266, 16.331679], [5.96506, 0.848916, 17.023394], [3.967284, 2.615264, 17.959596], [3.967791, -0.036512, 18.902844], [5.962417, 1.735628, 19.761571], [3.966482, 3.534321, 20.668323], [4.001337, 6.296909, 0.932724], [5.993749, 8.060296, 1.776886], [5.993023, 5.402937, 2.719232], [3.990822, 7.164088, 3.66748], [4.006725, 4.493791, 4.357463], [3.973051, 1.714501, 15.061789], [5.980883, 3.542823, 13.788678], [3.984462, 5.3387, 13.092897], [3.986089, 2.639503, 12.148643], [5.984561, 4.464874, 11.207117], [1.993077, 1.764222, 10.340806], [3.995017, 3.532419, 9.477992], [5.988048, 5.355524, 8.531967], [5.989613, 2.658607, 7.566958], [3.982542, 4.457851, 6.899662], [5.990673, 6.227793, 5.636947], [7.960894, 7.984003, 16.332623], [7.961936, 5.312894, 17.021435], [5.962159, 7.078237, 17.958566], [5.961459, 4.430956, 18.906248], [7.960421, 6.19781, 19.752619], [5.967301, -0.933562, 20.668927], [5.995115, 1.836772, 0.923123], [7.986375, 3.59359, 1.783441], [8.000546, 0.944284, 2.715617], [5.991979, 2.692387, 3.674708], [5.989474, 0.011649, 4.350933], [5.971002, 6.179393, 15.062492], [7.976971, 8.009162, 13.78803], [5.980825, 0.873319, 13.087836], [5.983192, 7.106571, 12.145605], [7.979086, -0.000458, 11.199215], [3.990899, 6.234552, 10.338099], [5.987594, 7.998543, 9.462023], [7.972388, 0.893498, 8.517149], [7.988367, 7.127185, 7.584285], [5.989866, -0.024023, 6.870965], [8.021135, 1.835264, 5.630502], [1.969824, 3.517997, 16.332518], [1.972507, 0.848828, 17.023997], [7.960246, 2.614604, 17.962681], [7.961243, -0.034777, 18.906119], [1.971773, 1.735482, 19.761803], [7.959705, 3.535946, 20.662782], [7.990132, 6.29725, 0.933013], [2.002558, 8.05739, 1.782547], [2.000196, 5.395683, 2.728066], [7.991726, 7.163876, 3.667176], [7.973628, 4.49422, 4.35742], [7.966933, 1.712551, 15.062115], [1.987582, 3.544566, 13.789232], [7.977241, 5.338622, 13.092692], [7.980302, 2.639383, 12.148314], [1.991937, 4.465194, 11.205376], [5.986097, 1.766487, 10.333541], [7.980287, 3.532663, 9.478486], [1.995126, 5.369225, 8.539993], [1.99586, 2.669221, 7.616167], [7.996119, 4.457888, 6.899559], [1.998529, 6.296491, 5.60997]]}, "relaxed_by_dft_angstrom": {"symbols": ["Al", "Al", "Al", "Al", "Al", "Al", "Al", "Al", "Al", "Al", "Al", "Al", "Al", "Al", "Al", "Al", "Al", "Al", "Al", "Al", "Al", "Al", "Al", "Al", "Al", "Al", "Al", "Al", "Al", "Al", "Al", "Al", "Al", "Al", "Al", "Al", "Al", "Al", "Al", "Al", "Al", "Al", "Al", "Al", "Al", "Al", "Al", "Al", "Al", "Al", "Al", "Al", "Al", "Al", "Ag", "Al", "Al", "Al", "Al", "Al", "Al", "Al", "Al", "Al", "Al", "Al", "Al", "Al", "Al", "Al", "Al", "Al", "Al", "Al", "Al", "Al", "Al", "Al", "Al", "Al", "Al", "Al", "Al", "Al", "Al", "Al", "Al", "Al"], "cell": [[7.9864, 0.0, 0.0], [0.0, 8.929067, 0.0], [1.963323, -0.967316, 20.647925]], "positions": [[3.970384, 7.977842, 16.324447], [3.969416, 5.310193, 17.019287], [1.974756, 7.081856, 17.958883], [1.974042, 4.436721, 18.906249], [3.965913, 6.202905, 19.767527], [9.950623, -0.938237, 20.670172], [2.001148, 1.824139, 0.914451], [3.999472, 3.583981, 1.780815], [3.987823, 0.942594, 2.712661], [2.001022, 2.696736, 3.665701], [2.001495, 0.033432, 4.344851], [1.978932, 6.171369, 15.061406], [3.987792, 8.00644, 13.782708], [1.98755, 0.87382, 13.09267], [1.990268, 7.107555, 12.144692], [3.989313, 0.000738, 11.196325], [7.981053, 6.23244, 10.338892], [1.991128, 8.003019, 9.47444], [3.99675, 0.890004, 8.520058], [3.984316, 7.122645, 7.60005], [1.993461, -0.000226, 6.888116], [3.974261, 1.850815, 5.632617], [5.965977, 3.512487, 16.33282], [5.964663, 0.84709, 17.026031], [3.967209, 2.616583, 17.961817], [3.96709, -0.034295, 18.904725], [5.960504, 1.73792, 19.757349], [3.965029, 3.53073, 20.669656], [4.001163, 6.287596, 0.933211], [5.99449, 8.050745, 1.778981], [5.994866, 5.393391, 2.71293], [4.001164, 7.172704, 3.665967], [4.00886, 4.506597, 4.356844], [3.977435, 1.706864, 15.058319], [5.984027, 3.540879, 13.789919], [3.984448, 5.337551, 13.092314], [3.986497, 2.641356, 12.1522], [5.983343, 4.465602, 11.205741], [1.991046, 1.764435, 10.34441], [3.990182, 3.529511, 9.482931], [5.986211, 5.356846, 8.535339], [5.987163, 2.659523, 7.601073], [3.987246, 4.456149, 6.90041], [5.991158, 6.272686, 5.640022], [7.961664, 7.979469, 16.331214], [7.962936, 5.313161, 17.023686], [5.960578, 7.080841, 17.959972], [5.958929, 4.436136, 18.906802], [7.959248, 6.19756, 19.756429], [5.966354, -0.93829, 20.670052], [5.99457, 1.826627, 0.907188], [7.989151, 3.583667, 1.781844], [8.001635, 0.943425, 2.714635], [5.994132, 2.708524, 3.647744], [5.994531, 0.0497, 4.335778], [5.975095, 6.168644, 15.06253], [7.977427, 8.006452, 13.786391], [5.982605, 0.87513, 13.081456], [5.983734, 7.106269, 12.146625], [7.978548, 0.000153, 11.19789], [3.988607, 6.232648, 10.338039], [5.985653, 7.997865, 9.46602], [7.974511, 0.889755, 8.520673], [7.989912, 7.122306, 7.598895], [5.98641, -0.018144, 6.860798], [8.007281, 1.849672, 5.632347], [1.972095, 3.514543, 16.332], [1.974658, 0.847253, 17.023186], [7.961055, 2.619686, 17.959665], [7.959245, -0.031192, 18.902211], [1.971404, 1.737766, 19.756726], [7.958661, 3.527881, 20.667836], [7.987725, 6.287328, 0.932991], [2.001007, 8.049305, 1.7806], [2.001731, 5.39012, 2.725167], [7.986759, 7.173021, 3.665091], [7.980611, 4.50638, 4.357585], [7.969373, 1.703956, 15.060615], [1.986975, 3.542261, 13.788219], [7.978386, 5.339411, 13.091099], [7.980365, 2.6417, 12.148497], [1.991299, 4.469818, 11.202484], [5.984478, 1.765152, 10.340168], [7.980042, 3.529543, 9.48353], [1.992421, 5.360149, 8.533757], [1.993377, 2.664683, 7.614242], [7.986411, 4.45414, 6.900584], [1.998215, 6.307077, 5.614135]]}}, {"cell": "Σ5(210) tilt boundary with one Ag", "site": "in place of one Al, 0.1 Å from site 3, 11 neighbours at 2.75–3.01 Å and the next at 3.97", "energy_from_the_grain_eV": -0.185, "k_mesh": [6, 6, 3], "energy_eV": -54613.708669331456, "stress_GPa": [[1.0011, -0.0065, -0.0287], [-0.0065, 1.037, -0.0492], [-0.0287, -0.0492, -0.3082]], "total_site_moment_bohr_magnetons": 0.0, "start_made_by": "relaxation in the learned potential PET-OMat", "start_angstrom": {"symbols": ["Al", "Al", "Al", "Al", "Al", "Al", "Al", "Al", "Al", "Al", "Al", "Al", "Al", "Al", "Al", "Al", "Al", "Al", "Al", "Al", "Al", "Al", "Al", "Al", "Al", "Al", "Al", "Al", "Al", "Al", "Al", "Al", "Al", "Al", "Al", "Ag", "Al", "Al", "Al", "Al", "Al", "Al", "Al", "Al", "Al", "Al", "Al", "Al", "Al", "Al", "Al", "Al", "Al", "Al", "Al", "Al", "Al", "Al", "Al", "Al", "Al", "Al", "Al", "Al", "Al", "Al", "Al", "Al", "Al", "Al", "Al", "Al", "Al", "Al", "Al", "Al", "Al", "Al", "Al", "Al", "Al", "Al", "Al", "Al", "Al", "Al", "Al", "Al"], "cell": [[7.9864, 0.0, 0.0], [0.0, 8.929067, 0.0], [1.963323, -0.967316, 20.647925]], "positions": [[3.968714, 7.98313, 16.330191], [3.969201, 5.319124, 17.042919], [1.971754, 7.088695, 17.967739], [1.970632, 4.43137, 18.911343], [3.967851, 6.200029, 19.764505], [9.958136, -0.934761, 20.667013], [2.003416, 1.824236, 0.922125], [3.999632, 3.589182, 1.777745], [3.997753, 0.936433, 2.724193], [2.00006, 2.698252, 3.658816], [1.997799, 0.02919, 4.351816], [1.974738, 6.185912, 15.077817], [3.982273, 8.006878, 13.787992], [1.987688, 0.869836, 13.102419], [1.977635, 7.095852, 12.144994], [3.987447, -0.01593, 11.204637], [7.981105, 6.229596, 10.335175], [1.991163, 7.99912, 9.473869], [3.990265, 0.89507, 8.537427], [3.992126, 7.133312, 7.56316], [1.994492, -0.000657, 6.893032], [3.994567, 1.827909, 5.621431], [5.965723, 3.53591, 16.334634], [5.964782, 0.857709, 17.016386], [3.968383, 2.619859, 17.960323], [3.968784, -0.031009, 18.902004], [5.964493, 1.734881, 19.757358], [3.967498, 3.527198, 20.668287], [4.0, 6.288685, 0.926452], [5.996091, 8.055209, 1.779475], [5.99408, 5.401137, 2.723421], [3.996337, 7.164134, 3.663799], [3.994804, 4.492784, 4.350438], [3.973199, 1.724511, 15.068121], [5.972148, 3.54459, 13.793587], [3.981455, 5.336711, 13.058922], [3.985687, 2.622745, 12.148221], [5.999207, 4.451188, 11.189635], [1.994098, 1.76364, 10.35048], [3.989743, 3.53209, 9.473293], [5.988545, 5.363244, 8.523984], [5.98678, 2.664086, 7.589071], [3.991855, 4.455974, 6.892023], [5.993544, 6.291693, 5.615644], [7.961648, 7.986383, 16.338902], [7.962828, 5.320913, 17.038803], [5.964238, 7.088324, 17.967682], [5.966485, 4.431499, 18.912108], [7.961209, 6.200611, 19.766392], [5.963115, -0.934867, 20.667474], [5.996373, 1.82466, 0.923597], [7.992704, 3.589306, 1.776883], [7.990324, 0.936815, 2.723677], [5.992126, 2.698753, 3.659967], [5.991213, 0.029426, 4.352718], [5.969826, 6.186251, 15.078044], [7.976121, 7.986631, 13.794749], [5.97868, 0.869066, 13.104723], [5.99027, 7.09589, 12.145501], [7.980028, 0.005466, 11.209662], [3.987693, 6.238032, 10.299516], [5.989062, 7.999099, 9.473907], [7.984332, 0.896544, 8.531996], [7.985194, 7.130187, 7.580733], [5.989121, -0.00052, 6.893934], [7.987995, 1.826952, 5.615804], [1.973443, 3.53608, 16.333381], [1.974642, 0.857847, 17.016974], [7.961867, 2.618746, 17.954026], [7.961951, -0.028998, 18.907337], [1.971852, 1.734721, 19.757363], [7.960614, 3.526625, 20.66563], [7.993388, 6.288579, 0.925908], [2.003004, 8.054848, 1.779157], [2.001456, 5.401587, 2.724299], [7.989044, 7.163861, 3.661669], [7.98811, 4.491768, 4.348262], [7.968276, 1.701498, 15.063758], [1.994084, 3.544788, 13.792215], [7.974929, 5.325934, 13.096942], [7.978607, 2.64682, 12.162151], [1.973517, 4.451484, 11.189277], [5.983226, 1.763124, 10.350463], [7.983302, 3.525449, 9.460824], [1.992278, 5.363305, 8.523201], [1.996373, 2.664344, 7.587916], [7.984259, 4.457397, 6.88821], [1.995997, 6.29132, 5.615779]]}, "relaxed_by_dft_angstrom": {"symbols": ["Al", "Al", "Al", "Al", "Al", "Al", "Al", "Al", "Al", "Al", "Al", "Al", "Al", "Al", "Al", "Al", "Al", "Al", "Al", "Al", "Al", "Al", "Al", "Al", "Al", "Al", "Al", "Al", "Al", "Al", "Al", "Al", "Al", "Al", "Al", "Ag", "Al", "Al", "Al", "Al", "Al", "Al", "Al", "Al", "Al", "Al", "Al", "Al", "Al", "Al", "Al", "Al", "Al", "Al", "Al", "Al", "Al", "Al", "Al", "Al", "Al", "Al", "Al", "Al", "Al", "Al", "Al", "Al", "Al", "Al", "Al", "Al", "Al", "Al", "Al", "Al", "Al", "Al", "Al", "Al", "Al", "Al", "Al", "Al", "Al", "Al", "Al", "Al"], "cell": [[7.9864, 0.0, 0.0], [0.0, 8.929067, 0.0], [1.963323, -0.967316, 20.647925]], "positions": [[3.969717, 7.983705, 16.337506], [3.969841, 5.319466, 17.050447], [1.968075, 7.086674, 17.972844], [1.969983, 4.433909, 18.908613], [3.967285, 6.19992, 19.764652], [9.9568, -0.937694, 20.668837], [2.002101, 1.822475, 0.927647], [4.000048, 3.587069, 1.776738], [4.000102, 0.939301, 2.722391], [2.001998, 2.70696, 3.653999], [2.002969, 0.042255, 4.351211], [1.981868, 6.180491, 15.076114], [3.984367, 7.969554, 13.794923], [2.001006, 0.871604, 13.100936], [1.977568, 7.101465, 12.146644], [3.986219, 0.00034, 11.202658], [7.980169, 6.226426, 10.345016], [1.988044, 7.99321, 9.479563], [3.98787, 0.886875, 8.534233], [3.989501, 7.124934, 7.57781], [1.989501, -0.009345, 6.894144], [3.994614, 1.83794, 5.617717], [5.957493, 3.523234, 16.332651], [5.967339, 0.851297, 17.030507], [3.968188, 2.617889, 17.97117], [3.967649, -0.03304, 18.912091], [5.964899, 1.736126, 19.760722], [3.965747, 3.526142, 20.669584], [3.998253, 6.285814, 0.925983], [5.995035, 8.052144, 1.778534], [5.995292, 5.404613, 2.720749], [3.998819, 7.1711, 3.661045], [3.999058, 4.50318, 4.346809], [3.976246, 1.691054, 15.081945], [5.959376, 3.554967, 13.79074], [3.984936, 5.333822, 12.997812], [3.986077, 2.633869, 12.136125], [6.00159, 4.457362, 11.186453], [1.98946, 1.765658, 10.34247], [3.987541, 3.527893, 9.465618], [5.986481, 5.354182, 8.522682], [5.986767, 2.657061, 7.592618], [3.988818, 4.455795, 6.888713], [5.995686, 6.304669, 5.614848], [7.962748, 7.980876, 16.337079], [7.963223, 5.317384, 17.037836], [5.968313, 7.086994, 17.972693], [5.964774, 4.433886, 18.909274], [7.959924, 6.200039, 19.766043], [5.962191, -0.936664, 20.669758], [5.995773, 1.822171, 0.92206], [7.990875, 3.587929, 1.777681], [7.991706, 0.938742, 2.720747], [5.994241, 2.707681, 3.654093], [5.994676, 0.042343, 4.349968], [5.971176, 6.180083, 15.07548], [7.977743, 8.000163, 13.787432], [5.966447, 0.870802, 13.099704], [5.994342, 7.10214, 12.14553], [7.979364, 0.014353, 11.206149], [3.987501, 6.237978, 10.301524], [5.986681, 7.993258, 9.478431], [7.981141, 0.887798, 8.531996], [7.982526, 7.120709, 7.597949], [5.98824, -0.007387, 6.89318], [7.987689, 1.842893, 5.616672], [1.981461, 3.523522, 16.331548], [1.972673, 0.85209, 17.031968], [7.96116, 2.618695, 17.95132], [7.960286, -0.026933, 18.909052], [1.969043, 1.735782, 19.761011], [7.959781, 3.527539, 20.663801], [7.992635, 6.284891, 0.925896], [2.002356, 8.052433, 1.781827], [2.003098, 5.404919, 2.722233], [7.990935, 7.172696, 3.657109], [7.991883, 4.503132, 4.346855], [7.969894, 1.693813, 15.058311], [2.011245, 3.556904, 13.789946], [7.977535, 5.333628, 13.107093], [7.979143, 2.652314, 12.171034], [1.97165, 4.457519, 11.186184], [5.984464, 1.765808, 10.34153], [7.981111, 3.525749, 9.467064], [1.990168, 5.354322, 8.523333], [1.992204, 2.656341, 7.59152], [7.983129, 4.458088, 6.888604], [1.992944, 6.305505, 5.614402]]}}, {"cell": "Σ5(210) tilt boundary with one Ag", "site": "interstitial, 11 neighbours at 2.53–3.35 Å and the next at 3.94", "energy_from_the_grain_eV": -0.117, "k_mesh": [6, 6, 3], "energy_eV": -55153.98591385914, "stress_GPa": [[0.4091, -0.0059, -0.0112], [-0.0059, 0.1385, -0.0398], [-0.0112, -0.0398, -1.3706]], "total_site_moment_bohr_magnetons": 0.0, "start_made_by": "relaxation in the learned potential PET-OMat", "start_angstrom": {"symbols": ["Al", "Al", "Al", "Al", "Al", "Al", "Al", "Al", "Al", "Al", "Al", "Al", "Al", "Al", "Al", "Al", "Al", "Al", "Al", "Al", "Al", "Al", "Al", "Al", "Al", "Al", "Al", "Al", "Al", "Al", "Al", "Al", "Al", "Al", "Al", "Al", "Al", "Al", "Al", "Al", "Al", "Al", "Al", "Al", "Al", "Al", "Al", "Al", "Al", "Al", "Al", "Al", "Al", "Al", "Al", "Al", "Al", "Al", "Al", "Al", "Al", "Al", "Al", "Al", "Al", "Al", "Al", "Al", "Al", "Al", "Al", "Al", "Al", "Al", "Al", "Al", "Al", "Al", "Al", "Al", "Al", "Al", "Al", "Al", "Al", "Al", "Al", "Al", "Ag"], "cell": [[7.9864, 0.0, 0.0], [0.0, 8.929067, 0.0], [1.963323, -0.967316, 20.647925]], "positions": [[3.968014, 7.989598, 16.328275], [3.969379, 5.313761, 16.992483], [1.971172, 7.075825, 17.930645], [1.970901, 4.428317, 18.873028], [3.96746, 6.192617, 19.713021], [9.963797, -0.94128, 20.618943], [2.002334, 1.827824, 0.897058], [3.991132, 3.593003, 1.727078], [3.984086, 0.910283, 2.680274], [1.999098, 2.638651, 3.63429], [1.997576, -0.043515, 4.331854], [1.976625, 6.191473, 15.065286], [3.980551, 8.026148, 13.800161], [1.987752, 0.891933, 13.105374], [1.991369, 7.117393, 12.180695], [3.977417, 0.018056, 11.235408], [7.970158, 6.26195, 10.391025], [1.994977, 8.031262, 9.517706], [3.979324, 0.89489, 8.564022], [4.016791, 7.149982, 7.621891], [1.997074, -0.055127, 6.902083], [3.930172, 1.737819, 5.617611], [5.96659, 3.525102, 16.322939], [5.968557, 0.849707, 16.986435], [3.9691, 2.60647, 17.92202], [3.968865, -0.033592, 18.881003], [5.960421, 1.72898, 19.715606], [3.966354, 3.517639, 20.592627], [4.014337, 6.295215, 0.862901], [5.99534, 8.059937, 1.737607], [5.992779, 5.392795, 2.693849], [4.015943, 7.159009, 3.609745], [3.826753, 4.528023, 4.296534], [3.966837, 1.732732, 15.063172], [5.981388, 3.562918, 13.794562], [3.983392, 5.352269, 13.125122], [3.981857, 2.658025, 12.174567], [5.98471, 4.485928, 11.234521], [1.992803, 1.798574, 10.351709], [3.981672, 3.564756, 9.511202], [5.989599, 5.378737, 8.550967], [5.987395, 2.621622, 7.853391], [3.826052, 4.518129, 6.937312], [5.991378, 6.492671, 5.614526], [7.962736, 7.979381, 16.314265], [7.962362, 5.313314, 16.995253], [5.964165, 7.077163, 17.929371], [5.96472, 4.428558, 18.870645], [7.959891, 6.199483, 19.714959], [5.955418, -0.941585, 20.618811], [5.995873, 1.793953, 0.800306], [7.998222, 3.593161, 1.72876], [8.001843, 0.910599, 2.681237], [5.991558, 2.633473, 3.387385], [5.989455, 0.06655, 4.331966], [5.969937, 6.19598, 15.063368], [7.980463, 8.027568, 13.790748], [5.978757, 0.882167, 13.15126], [5.981716, 7.126212, 12.176456], [7.992039, 0.019028, 11.231406], [4.002784, 6.261189, 10.39069], [5.987721, 8.031545, 9.504916], [7.998049, 0.896912, 8.561316], [7.964196, 7.150974, 7.622795], [5.990228, 0.05669, 6.903781], [8.05136, 1.736357, 5.614946], [1.969763, 3.522625, 16.329026], [1.970501, 0.848353, 16.996041], [7.959206, 2.612441, 17.93438], [7.960017, -0.043258, 18.847585], [1.973459, 1.729776, 19.717963], [7.959603, 3.525576, 20.619751], [7.976868, 6.296056, 0.864137], [2.001902, 8.060533, 1.720974], [1.999061, 5.43694, 2.563602], [7.968303, 7.160391, 3.612969], [8.150413, 4.528249, 4.297333], [7.972967, 1.728578, 15.065524], [1.986729, 3.555706, 13.803267], [7.977262, 5.353093, 13.123664], [7.983656, 2.657154, 12.174528], [1.990765, 4.481514, 11.260793], [5.98531, 1.761141, 10.459541], [7.992952, 3.564849, 9.510517], [1.996099, 5.428949, 8.675163], [1.997596, 2.62765, 7.595217], [8.156526, 4.519706, 6.937261], [2.001431, 6.296199, 5.613677], [5.990499, 3.794662, 5.625082]]}, "relaxed_by_dft_angstrom": {"symbols": ["Al", "Al", "Al", "Al", "Al", "Al", "Al", "Al", "Al", "Al", "Al", "Al", "Al", "Al", "Al", "Al", "Al", "Al", "Al", "Al", "Al", "Al", "Al", "Al", "Al", "Al", "Al", "Al", "Al", "Al", "Al", "Al", "Al", "Al", "Al", "Al", "Al", "Al", "Al", "Al", "Al", "Al", "Al", "Al", "Al", "Al", "Al", "Al", "Al", "Al", "Al", "Al", "Al", "Al", "Al", "Al", "Al", "Al", "Al", "Al", "Al", "Al", "Al", "Al", "Al", "Al", "Al", "Al", "Al", "Al", "Al", "Al", "Al", "Al", "Al", "Al", "Al", "Al", "Al", "Al", "Al", "Al", "Al", "Al", "Al", "Al", "Al", "Al", "Ag"], "cell": [[7.9864, 0.0, 0.0], [0.0, 8.929067, 0.0], [1.963323, -0.967316, 20.647925]], "positions": [[3.968247, 7.979148, 16.330485], [3.969556, 5.305922, 16.996289], [1.969115, 7.0748, 17.931446], [1.968725, 4.435047, 18.873213], [3.966247, 6.195335, 19.712673], [9.958934, -0.941584, 20.618632], [2.002437, 1.821001, 0.890673], [3.985792, 3.591636, 1.71871], [3.984367, 0.912441, 2.675795], [2.000616, 2.655325, 3.621652], [2.001426, -0.025876, 4.330526], [1.978484, 6.178566, 15.061573], [3.980229, 8.026606, 13.802869], [1.989475, 0.891933, 13.101576], [1.991626, 7.121111, 12.182987], [3.981783, 0.020893, 11.235222], [7.969097, 6.260764, 10.391213], [1.992669, 8.01794, 9.519757], [3.975069, 0.890329, 8.561589], [4.010657, 7.142161, 7.635384], [1.993927, -0.051391, 6.898553], [3.949401, 1.778794, 5.617763], [5.968324, 3.515918, 16.319814], [5.969157, 0.845115, 16.989304], [3.969207, 2.607485, 17.925143], [3.966893, -0.033614, 18.881311], [5.955763, 1.733085, 19.711951], [3.966442, 3.522453, 20.607008], [4.010829, 6.291365, 0.86328], [5.994107, 8.053445, 1.738122], [5.995013, 5.389154, 2.683103], [4.015949, 7.164746, 3.601133], [3.854083, 4.532309, 4.293827], [3.972868, 1.725058, 15.061657], [5.984125, 3.562779, 13.789517], [3.984787, 5.356702, 13.11921], [3.979753, 2.660036, 12.181474], [5.983091, 4.495151, 11.232473], [1.992375, 1.791788, 10.359328], [3.975632, 3.562351, 9.524218], [5.985395, 5.366479, 8.554116], [5.985102, 2.618856, 7.868423], [3.836963, 4.508949, 6.937424], [5.992681, 6.499954, 5.606757], [7.963426, 7.971859, 16.314729], [7.963422, 5.311023, 16.994961], [5.966101, 7.07655, 17.928943], [5.965208, 4.435845, 18.869829], [7.959133, 6.204752, 19.714188], [5.958561, -0.941526, 20.616755], [5.994007, 1.794554, 0.803326], [8.003497, 3.591314, 1.719883], [8.005577, 0.911329, 2.675595], [5.99507, 2.637456, 3.372146], [5.994369, 0.072209, 4.329843], [5.974709, 6.188012, 15.06138], [7.984274, 8.026838, 13.792732], [5.980917, 0.887615, 13.14429], [5.982205, 7.13369, 12.184376], [7.986071, 0.022646, 11.232119], [4.000347, 6.260627, 10.390803], [5.984375, 8.023364, 9.50598], [7.996671, 0.891577, 8.560388], [7.963064, 7.142022, 7.638864], [5.987806, 0.053839, 6.903017], [8.034008, 1.778928, 5.614476], [1.969878, 3.510179, 16.330176], [1.970672, 0.842769, 16.99714], [7.959415, 2.614046, 17.936638], [7.96035, -0.036444, 18.850673], [1.976558, 1.733265, 19.716062], [7.957973, 3.525398, 20.619707], [7.97873, 6.291763, 0.864927], [2.001837, 8.049568, 1.723441], [2.00121, 5.431499, 2.588789], [7.972004, 7.164209, 3.601482], [8.133793, 4.531087, 4.296279], [7.973451, 1.71724, 15.063705], [1.988288, 3.556525, 13.804305], [7.979251, 5.356778, 13.115617], [7.987546, 2.660346, 12.180241], [1.991043, 4.487783, 11.252318], [5.983283, 1.766831, 10.454266], [7.994581, 3.562475, 9.523812], [1.993152, 5.408792, 8.655239], [1.993878, 2.630874, 7.617551], [8.139213, 4.510874, 6.937704], [1.997519, 6.299821, 5.614697], [5.990803, 3.791395, 5.622602]]}}, {"cell": "clean Σ9(221) tilt boundary", "dft_version": "0.2.0", "k_mesh": [6, 6, 2], "energy_eV": -51873.95274300951, "stress_GPa": [[0.6653, -0.0, -0.0], [-0.0, 0.4298, -0.0756], [-0.0, -0.0756, -0.1205]], "total_site_moment_bohr_magnetons": 0.0, "start_made_by": "relaxation in the learned potential PET-OMat", "start_angstrom": {"symbols": ["Al", "Al", "Al", "Al", "Al", "Al", "Al", "Al", "Al", "Al", "Al", "Al", "Al", "Al", "Al", "Al", "Al", "Al", "Al", "Al", "Al", "Al", "Al", "Al", "Al", "Al", "Al", "Al", "Al", "Al", "Al", "Al", "Al", "Al", "Al", "Al", "Al", "Al", "Al", "Al", "Al", "Al", "Al", "Al", "Al", "Al", "Al", "Al", "Al", "Al", "Al", "Al", "Al", "Al", "Al", "Al", "Al", "Al", "Al", "Al", "Al", "Al", "Al", "Al", "Al", "Al", "Al", "Al", "Al", "Al", "Al", "Al", "Al", "Al", "Al", "Al", "Al", "Al", "Al", "Al", "Al", "Al", "Al", "Al", "Al", "Al", "Al", "Al", "Al", "Al", "Al", "Al", "Al", "Al", "Al", "Al"], "cell": [[8.470856, 0.0, 0.0], [0.0, 8.470856, 0.0], [-0.0, -1.976533, 22.169873]], "positions": [[0.696981, 6.234235, 17.330133], [2.10879, 0.186205, 16.924385], [0.696981, 1.96728, 18.621892], [2.10879, 4.391044, 18.980704], [0.696981, -1.683618, 19.920353], [2.10879, 0.587889, 20.543976], [0.696981, 2.988031, 21.191383], [2.10879, 5.304702, 21.759375], [0.696981, 1.185464, 0.437215], [2.10879, 3.502134, 1.005208], [0.696981, 5.902277, 1.652615], [2.10879, 8.173784, 2.276238], [0.696981, 2.099122, 3.215887], [2.10879, 4.522885, 3.574698], [0.696981, 6.30396, 5.272205], [2.10879, 0.255931, 4.866457], [0.696981, 2.575184, 16.034259], [2.10879, 4.859469, 15.412936], [0.696981, -1.197228, 14.764753], [2.10879, 1.113983, 14.130154], [0.696981, 3.473735, 13.374828], [2.10879, 5.840253, 12.779496], [0.696981, -0.286709, 12.099228], [2.10879, 2.048191, 11.437266], [0.696981, 4.441974, 10.759324], [2.10879, 6.776875, 10.097363], [0.696981, 0.649913, 9.417095], [2.10879, 3.016431, 8.821762], [0.696981, 5.376183, 8.066436], [2.10879, 7.687393, 7.431838], [0.696981, 1.630697, 6.783655], [2.10879, 3.914982, 6.162332], [3.5206, 6.234235, 17.330133], [4.932409, 0.186205, 16.924385], [3.5206, 1.96728, 18.621892], [4.932409, 4.391044, 18.980704], [3.5206, -1.683618, 19.920353], [4.932409, 0.587889, 20.543976], [3.5206, 2.988031, 21.191383], [4.932409, 5.304702, 21.759375], [3.5206, 1.185464, 0.437215], [4.932409, 3.502134, 1.005208], [3.5206, 5.902277, 1.652615], [4.932409, 8.173784, 2.276238], [3.5206, 2.099122, 3.215887], [4.932409, 4.522885, 3.574698], [3.5206, 6.30396, 5.272205], [4.932409, 0.255931, 4.866457], [3.5206, 2.575184, 16.034259], [4.932409, 4.859469, 15.412936], [3.5206, -1.197228, 14.764753], [4.932409, 1.113983, 14.130154], [3.5206, 3.473735, 13.374828], [4.932409, 5.840253, 12.779496], [3.5206, -0.286709, 12.099228], [4.932409, 2.048191, 11.437266], [3.5206, 4.441974, 10.759324], [4.932409, 6.776875, 10.097363], [3.5206, 0.649913, 9.417095], [4.932409, 3.016431, 8.821762], [3.5206, 5.376183, 8.066436], [4.932409, 7.687393, 7.431838], [3.5206, 1.630697, 6.783655], [4.932409, 3.914982, 6.162332], [6.344218, 6.234235, 17.330133], [7.756028, 0.186205, 16.924385], [6.344218, 1.96728, 18.621892], [7.756028, 4.391044, 18.980704], [6.344218, -1.683618, 19.920353], [7.756028, 0.587889, 20.543976], [6.344218, 2.988031, 21.191383], [7.756028, 5.304702, 21.759375], [6.344218, 1.185464, 0.437215], [7.756028, 3.502134, 1.005208], [6.344218, 5.902277, 1.652615], [7.756028, 8.173784, 2.276238], [6.344218, 2.099122, 3.215887], [7.756028, 4.522885, 3.574698], [6.344218, 6.30396, 5.272205], [7.756028, 0.255931, 4.866457], [6.344218, 2.575184, 16.034259], [7.756028, 4.859469, 15.412936], [6.344218, -1.197228, 14.764753], [7.756028, 1.113983, 14.130154], [6.344218, 3.473735, 13.374828], [7.756028, 5.840253, 12.779496], [6.344218, -0.286709, 12.099228], [7.756028, 2.048191, 11.437266], [6.344218, 4.441974, 10.759324], [7.756028, 6.776875, 10.097363], [6.344218, 0.649913, 9.417095], [7.756028, 3.016431, 8.821762], [6.344218, 5.376183, 8.066436], [7.756028, 7.687393, 7.431838], [6.344218, 1.630697, 6.783655], [7.756028, 3.914982, 6.162332]]}, "relaxed_by_dft_angstrom": {"symbols": ["Al", "Al", "Al", "Al", "Al", "Al", "Al", "Al", "Al", "Al", "Al", "Al", "Al", "Al", "Al", "Al", "Al", "Al", "Al", "Al", "Al", "Al", "Al", "Al", "Al", "Al", "Al", "Al", "Al", "Al", "Al", "Al", "Al", "Al", "Al", "Al", "Al", "Al", "Al", "Al", "Al", "Al", "Al", "Al", "Al", "Al", "Al", "Al", "Al", "Al", "Al", "Al", "Al", "Al", "Al", "Al", "Al", "Al", "Al", "Al", "Al", "Al", "Al", "Al", "Al", "Al", "Al", "Al", "Al", "Al", "Al", "Al", "Al", "Al", "Al", "Al", "Al", "Al", "Al", "Al", "Al", "Al", "Al", "Al", "Al", "Al", "Al", "Al", "Al", "Al", "Al", "Al", "Al", "Al", "Al", "Al"], "cell": [[8.470856, 0.0, 0.0], [0.0, 8.470856, 0.0], [0.0, -1.976533, 22.169873]], "positions": [[0.696981, 6.229001, 17.336479], [2.10879, 0.177222, 16.872557], [0.696981, 1.940327, 18.605692], [2.10879, 4.371226, 19.00581], [0.696981, -1.684727, 19.921226], [2.10879, 0.599334, 20.554629], [0.696981, 2.985345, 21.175423], [2.10879, 5.308832, 21.767718], [0.696981, 1.181334, 0.428872], [2.10879, 3.50482, 1.021167], [0.696981, 5.890831, 1.641961], [2.10879, 8.174893, 2.275364], [0.696981, 2.118939, 3.190781], [2.10879, 4.549839, 3.590899], [0.696981, 6.312944, 5.324033], [2.10879, 0.261165, 4.860111], [0.696981, 2.576846, 16.02574], [2.10879, 4.871409, 15.406802], [0.696981, -1.206397, 14.759712], [2.10879, 1.113511, 14.11714], [0.696981, 3.477314, 13.383515], [2.10879, 5.834682, 12.773413], [0.696981, -0.284554, 12.097152], [2.10879, 2.055143, 11.438552], [0.696981, 4.435023, 10.758039], [2.10879, 6.774719, 10.099438], [0.696981, 0.655483, 9.423177], [2.10879, 3.012851, 8.813076], [0.696981, 5.376655, 8.079451], [2.10879, 7.696562, 7.436878], [0.696981, 1.618757, 6.789789], [2.10879, 3.913319, 6.170851], [3.5206, 6.229001, 17.336479], [4.932409, 0.177222, 16.872557], [3.5206, 1.940327, 18.605692], [4.932409, 4.371226, 19.00581], [3.5206, -1.684727, 19.921226], [4.932409, 0.599334, 20.554629], [3.5206, 2.985345, 21.175423], [4.932409, 5.308832, 21.767718], [3.5206, 1.181334, 0.428872], [4.932409, 3.50482, 1.021167], [3.5206, 5.890831, 1.641961], [4.932409, 8.174893, 2.275364], [3.5206, 2.118939, 3.190781], [4.932409, 4.549839, 3.590899], [3.5206, 6.312944, 5.324033], [4.932409, 0.261165, 4.860111], [3.5206, 2.576846, 16.02574], [4.932409, 4.871409, 15.406802], [3.5206, -1.206397, 14.759712], [4.932409, 1.113511, 14.11714], [3.5206, 3.477314, 13.383515], [4.932409, 5.834682, 12.773413], [3.5206, -0.284554, 12.097152], [4.932409, 2.055143, 11.438552], [3.5206, 4.435023, 10.758039], [4.932409, 6.774719, 10.099438], [3.5206, 0.655483, 9.423177], [4.932409, 3.012851, 8.813076], [3.5206, 5.376655, 8.079451], [4.932409, 7.696562, 7.436878], [3.5206, 1.618757, 6.789789], [4.932409, 3.913319, 6.170851], [6.344218, 6.229001, 17.336479], [7.756028, 0.177222, 16.872557], [6.344218, 1.940327, 18.605692], [7.756028, 4.371226, 19.00581], [6.344218, -1.684727, 19.921226], [7.756028, 0.599334, 20.554629], [6.344218, 2.985345, 21.175423], [7.756028, 5.308832, 21.767718], [6.344218, 1.181334, 0.428872], [7.756028, 3.50482, 1.021167], [6.344218, 5.890831, 1.641961], [7.756028, 8.174893, 2.275364], [6.344218, 2.118939, 3.190781], [7.756028, 4.549839, 3.590899], [6.344218, 6.312944, 5.324033], [7.756028, 0.261165, 4.860111], [6.344218, 2.576846, 16.02574], [7.756028, 4.871409, 15.406802], [6.344218, -1.206397, 14.759712], [7.756028, 1.113511, 14.11714], [6.344218, 3.477314, 13.383515], [7.756028, 5.834682, 12.773413], [6.344218, -0.284554, 12.097152], [7.756028, 2.055143, 11.438552], [6.344218, 4.435023, 10.758039], [7.756028, 6.774719, 10.099438], [6.344218, 0.655483, 9.423177], [7.756028, 3.012851, 8.813076], [6.344218, 5.376655, 8.079451], [7.756028, 7.696562, 7.436878], [6.344218, 1.618757, 6.789789], [7.756028, 3.913319, 6.170851]]}}, {"cell": "Σ9(221) tilt boundary with one Ag", "site": "in place of one Al, 0.0 Å from site 1, with like sites only 2.82 Å apart, 10 neighbours at 2.63–2.87 Å and the next at 3.87", "energy_from_the_grain_eV": -0.273, "k_mesh": [6, 6, 2], "energy_eV": -58937.555415200615, "stress_GPa": [[0.6573, -0.0, -0.0], [-0.0, 0.3914, -0.0164], [-0.0, -0.0164, -0.1948]], "total_site_moment_bohr_magnetons": 0.0, "start_made_by": "relaxation in the learned potential PET-OMat", "start_angstrom": {"symbols": ["Al", "Al", "Al", "Al", "Al", "Al", "Al", "Al", "Al", "Al", "Al", "Al", "Al", "Al", "Al", "Al", "Al", "Al", "Al", "Al", "Al", "Al", "Al", "Al", "Al", "Al", "Al", "Al", "Al", "Al", "Al", "Al", "Al", "Al", "Al", "Al", "Al", "Al", "Al", "Al", "Al", "Al", "Al", "Al", "Al", "Al", "Al", "Al", "Al", "Al", "Al", "Al", "Al", "Al", "Al", "Al", "Al", "Al", "Al", "Al", "Al", "Al", "Al", "Al", "Al", "Al", "Al", "Al", "Al", "Al", "Al", "Al", "Al", "Al", "Al", "Al", "Al", "Ag", "Al", "Al", "Al", "Al", "Al", "Al", "Al", "Al", "Al", "Al", "Al", "Al", "Al", "Al", "Al", "Al", "Al", "Al"], "cell": [[8.470856, 0.0, 0.0], [0.0, 8.470856, 0.0], [0.0, -1.976533, 22.169873]], "positions": [[0.697129, 6.23053, 17.340734], [2.109912, 0.181879, 16.877468], [0.69881, 1.951913, 18.612196], [2.109461, 4.38285, 19.015333], [0.699142, -1.666875, 19.922348], [2.108694, 0.616215, 20.563296], [0.697395, 2.995653, 21.191888], [2.112576, 5.328032, 21.764119], [0.700485, 1.205649, 0.436567], [2.11561, 3.516835, 1.035282], [0.704133, 5.907356, 1.635316], [2.111108, 8.179932, 2.278554], [0.698999, 2.122662, 3.19601], [2.114576, 4.559384, 3.604925], [0.703546, 6.309087, 5.361053], [2.108236, 0.254646, 4.863229], [0.697671, 2.575539, 16.027525], [2.10955, 4.87214, 15.410611], [0.697724, -1.205282, 14.765221], [2.109866, 1.112918, 14.118954], [0.697586, 3.477692, 13.385486], [2.109253, 5.834046, 12.776699], [0.696659, -0.286872, 12.099775], [2.109024, 2.053144, 11.442878], [0.696725, 4.433281, 10.758398], [2.10648, 6.76923, 10.101965], [0.69664, 0.653554, 9.427882], [2.108495, 3.009368, 8.818446], [0.694635, 5.365104, 8.062014], [2.112187, 7.699092, 7.450746], [0.696796, 1.613844, 6.789873], [2.120252, 3.901651, 6.179658], [3.521544, 6.231962, 17.341235], [4.933175, 0.181879, 16.877468], [3.521544, 1.952668, 18.611702], [4.933626, 4.38285, 19.015333], [3.521544, -1.662883, 19.922007], [4.934394, 0.616215, 20.563296], [3.521544, 3.001133, 21.181647], [4.930511, 5.328032, 21.764119], [3.521544, 1.193353, 0.437207], [4.927477, 3.516835, 1.035282], [3.521544, 5.896667, 1.652976], [4.93198, 8.179932, 2.278554], [3.521544, 2.136877, 3.221639], [4.928512, 4.559384, 3.604925], [3.521544, 6.308302, 5.334618], [4.934851, 0.254646, 4.863229], [3.521544, 2.577108, 16.028232], [4.933537, 4.87214, 15.410611], [3.521544, -1.206516, 14.763916], [4.933221, 1.112918, 14.118954], [3.521544, 3.476977, 13.386219], [4.933835, 5.834046, 12.776699], [3.521544, -0.287543, 12.099756], [4.934064, 2.053144, 11.442878], [3.521544, 4.432902, 10.761762], [4.936608, 6.76923, 10.101965], [3.521544, 0.653084, 9.431678], [4.934593, 3.009368, 8.818446], [3.521544, 5.375301, 8.089125], [4.9309, 7.699092, 7.450746], [3.521544, 1.607931, 6.796837], [4.922836, 3.901651, 6.179658], [6.345958, 6.23053, 17.340734], [7.756972, 0.181309, 16.884481], [6.344277, 1.951913, 18.612196], [7.756972, 4.378044, 19.021115], [6.343946, -1.666875, 19.922348], [7.756972, 0.610564, 20.555716], [6.345693, 2.995653, 21.191888], [7.756972, 5.329654, 21.768099], [6.342602, 1.205649, 0.436567], [7.756972, 3.522199, 1.037397], [6.338954, 5.907356, 1.635316], [7.756972, 8.199303, 2.263189], [6.344088, 2.122662, 3.19601], [7.756972, 4.597558, 3.593542], [6.339541, 6.309087, 5.361053], [7.756972, 0.248559, 4.859282], [6.345416, 2.575539, 16.027525], [7.756972, 4.871924, 15.410685], [6.345364, -1.205282, 14.765221], [7.756972, 1.113473, 14.119229], [6.345502, 3.477692, 13.385486], [7.756972, 5.834897, 12.777816], [6.346429, -0.286872, 12.099775], [7.756972, 2.054611, 11.440359], [6.346363, 4.433281, 10.758398], [7.756972, 6.767042, 10.094689], [6.346447, 0.653554, 9.427882], [7.756972, 3.010572, 8.80984], [6.348453, 5.365104, 8.062014], [7.756972, 7.694736, 7.443126], [6.346292, 1.613844, 6.789873], [7.756972, 3.891843, 6.137101]]}, "relaxed_by_dft_angstrom": {"symbols": ["Al", "Al", "Al", "Al", "Al", "Al", "Al", "Al", "Al", "Al", "Al", "Al", "Al", "Al", "Al", "Al", "Al", "Al", "Al", "Al", "Al", "Al", "Al", "Al", "Al", "Al", "Al", "Al", "Al", "Al", "Al", "Al", "Al", "Al", "Al", "Al", "Al", "Al", "Al", "Al", "Al", "Al", "Al", "Al", "Al", "Al", "Al", "Al", "Al", "Al", "Al", "Al", "Al", "Al", "Al", "Al", "Al", "Al", "Al", "Al", "Al", "Al", "Al", "Al", "Al", "Al", "Al", "Al", "Al", "Al", "Al", "Al", "Al", "Al", "Al", "Al", "Al", "Ag", "Al", "Al", "Al", "Al", "Al", "Al", "Al", "Al", "Al", "Al", "Al", "Al", "Al", "Al", "Al", "Al", "Al", "Al"], "cell": [[8.470856, 0.0, 0.0], [0.0, 8.470856, 0.0], [0.0, -1.976533, 22.169873]], "positions": [[0.695764, 6.228084, 17.343145], [2.109148, 0.178023, 16.879605], [0.697007, 1.955394, 18.610103], [2.109186, 4.382075, 19.021173], [0.696065, -1.673882, 19.927544], [2.107845, 0.61249, 20.554762], [0.69763, 2.995688, 21.193338], [2.109008, 5.323187, 21.774584], [0.697421, 1.213322, 0.436766], [2.115917, 3.519645, 1.019605], [0.698701, 5.914603, 1.648359], [2.108222, 8.189122, 2.275327], [0.700622, 2.121416, 3.20057], [2.110093, 4.547719, 3.600098], [0.696361, 6.311735, 5.331651], [2.110214, 0.250975, 4.861286], [0.697744, 2.577414, 16.026272], [2.108371, 4.8716, 15.408774], [0.697721, -1.205499, 14.767273], [2.109884, 1.111301, 14.122878], [0.697196, 3.475704, 13.383247], [2.109164, 5.834212, 12.778288], [0.69613, -0.286253, 12.102275], [2.108331, 2.051724, 11.441172], [0.69624, 4.436645, 10.761073], [2.107807, 6.772424, 10.102003], [0.695508, 0.651155, 9.42494], [2.109277, 3.007745, 8.821475], [0.69531, 5.368304, 8.0684], [2.108498, 7.69453, 7.442548], [0.695259, 1.620695, 6.786795], [2.120294, 3.899795, 6.184148], [3.521544, 6.227987, 17.345417], [4.93394, 0.178023, 16.879605], [3.521544, 1.956881, 18.612143], [4.933901, 4.382075, 19.021173], [3.521544, -1.672439, 19.930515], [4.935242, 0.61249, 20.554762], [3.521544, 3.00009, 21.183701], [4.934079, 5.323187, 21.774584], [3.521544, 1.1944, 0.432779], [4.927171, 3.519645, 1.019605], [3.521544, 5.903183, 1.655578], [4.934866, 8.189122, 2.275327], [3.521544, 2.129865, 3.209368], [4.932994, 4.547719, 3.600098], [3.521544, 6.30155, 5.334404], [4.932874, 0.250975, 4.861286], [3.521544, 2.577176, 16.029809], [4.934716, 4.8716, 15.408774], [3.521544, -1.207447, 14.766409], [4.933204, 1.111301, 14.122878], [3.521544, 3.473986, 13.386551], [4.933924, 5.834212, 12.778288], [3.521544, -0.288356, 12.102137], [4.934757, 2.051724, 11.441172], [3.521544, 4.437214, 10.763347], [4.935281, 6.772424, 10.102003], [3.521544, 0.649754, 9.428], [4.93381, 3.007745, 8.821475], [3.521544, 5.374187, 8.088294], [4.93459, 7.69453, 7.442548], [3.521544, 1.607574, 6.801487], [4.922793, 3.899795, 6.184148], [6.347323, 6.228084, 17.343145], [7.756972, 0.179535, 16.880917], [6.34608, 1.955394, 18.610103], [7.756972, 4.377182, 19.023408], [6.347023, -1.673882, 19.927544], [7.756972, 0.614704, 20.557782], [6.345457, 2.995688, 21.193338], [7.756972, 5.324649, 21.776988], [6.345667, 1.213322, 0.436766], [7.756972, 3.529928, 1.044218], [6.344387, 5.914603, 1.648359], [7.756972, 8.213234, 2.268089], [6.342466, 2.121416, 3.20057], [7.756972, 4.58214, 3.599145], [6.346726, 6.311735, 5.331651], [7.756972, 0.258084, 4.858497], [6.345343, 2.577414, 16.026272], [7.756972, 4.872864, 15.406785], [6.345367, -1.205499, 14.767273], [7.756972, 1.112691, 14.122601], [6.345892, 3.475704, 13.383247], [7.756972, 5.834321, 12.776438], [6.346957, -0.286253, 12.102275], [7.756972, 2.052847, 11.438194], [6.346847, 4.436645, 10.761073], [7.756972, 6.769687, 10.093616], [6.347579, 0.651155, 9.42494], [7.756972, 3.011248, 8.813885], [6.347778, 5.368304, 8.0684], [7.756972, 7.694111, 7.43385], [6.347829, 1.620695, 6.786795], [7.756972, 3.90699, 6.141812]]}}, {"cell": "Σ9(221) tilt boundary with one Ag", "site": "in place of one Al, 0.1 Å from site 2, with like sites only 2.82 Å apart, 10 neighbours at 2.65–2.96 Å and the next at 3.92", "energy_from_the_grain_eV": -0.167, "k_mesh": [6, 6, 2], "energy_eV": -58937.44981148989, "stress_GPa": [[0.5855, -0.0, -0.0], [-0.0, 0.3991, 0.0289], [-0.0, 0.0289, -0.1905]], "total_site_moment_bohr_magnetons": 0.0, "start_made_by": "relaxation in the learned potential PET-OMat", "start_angstrom": {"symbols": ["Al", "Al", "Al", "Al", "Al", "Al", "Al", "Al", "Al", "Al", "Al", "Al", "Al", "Al", "Al", "Al", "Al", "Al", "Al", "Al", "Al", "Al", "Al", "Al", "Al", "Al", "Al", "Al", "Al", "Al", "Al", "Al", "Al", "Al", "Al", "Al", "Al", "Al", "Al", "Al", "Al", "Al", "Al", "Al", "Al", "Al", "Al", "Al", "Al", "Al", "Al", "Al", "Al", "Al", "Al", "Al", "Al", "Al", "Al", "Al", "Al", "Al", "Al", "Al", "Al", "Al", "Al", "Al", "Al", "Al", "Al", "Al", "Al", "Al", "Al", "Ag", "Al", "Al", "Al", "Al", "Al", "Al", "Al", "Al", "Al", "Al", "Al", "Al", "Al", "Al", "Al", "Al", "Al", "Al", "Al", "Al"], "cell": [[8.470856, 0.0, 0.0], [0.0, 8.470856, 0.0], [0.0, -1.976533, 22.169873]], "positions": [[0.699581, 6.229575, 17.341156], [2.110373, 0.179644, 16.888872], [0.697138, 1.961671, 18.610465], [2.107402, 4.394362, 19.024548], [0.698795, -1.638536, 19.920459], [2.115739, 0.639758, 20.560424], [0.70101, 3.016685, 21.187835], [2.110423, 5.346723, 21.766097], [0.717832, 1.23314, 0.422489], [2.116042, 3.530003, 1.046323], [0.698572, 5.912815, 1.640625], [2.10944, 8.214997, 2.288798], [0.702516, 2.158958, 3.26977], [2.115104, 4.608995, 3.598174], [0.701137, 6.290804, 5.374578], [2.116586, 0.238717, 4.872586], [0.698473, 2.566246, 16.022503], [2.109596, 4.864755, 15.409388], [0.697899, -1.212587, 14.765168], [2.109685, 1.1038, 14.116083], [0.697653, 3.468619, 13.384442], [2.109491, 5.824225, 12.776598], [0.697495, -0.297293, 12.09652], [2.109215, 2.042904, 11.438621], [0.697164, 4.41863, 10.758608], [2.109291, 6.756179, 10.102681], [0.696551, 0.642912, 9.422217], [2.105584, 2.994032, 8.806637], [0.697285, 5.352768, 8.079177], [2.107914, 7.681785, 7.456484], [0.687222, 1.587138, 6.762787], [2.11119, 3.878274, 6.159297], [3.521544, 6.228254, 17.340274], [4.932714, 0.179644, 16.888872], [3.521544, 1.969632, 18.609108], [4.935686, 4.394362, 19.024548], [3.521544, -1.645425, 19.918596], [4.927348, 0.639758, 20.560424], [3.521544, 3.016165, 21.187202], [4.932664, 5.346723, 21.766097], [3.521544, 1.208653, 0.444407], [4.927045, 3.530003, 1.046323], [3.521544, 5.940172, 1.639848], [4.933648, 8.214997, 2.288798], [3.521544, 2.154694, 3.238558], [4.927983, 4.608995, 3.598174], [3.521544, 6.302632, 5.370659], [4.926502, 0.238717, 4.872586], [3.521544, 2.567234, 16.022256], [4.933492, 4.864755, 15.409388], [3.521544, -1.21234, 14.765475], [4.933403, 1.1038, 14.116083], [3.521544, 3.468196, 13.383341], [4.933596, 5.824225, 12.776598], [3.521544, -0.2972, 12.097849], [4.933873, 2.042904, 11.438621], [3.521544, 4.417715, 10.757547], [4.933796, 6.756179, 10.102681], [3.521544, 0.642103, 9.428913], [4.937503, 2.994032, 8.806637], [3.521544, 5.351065, 8.080986], [4.935173, 7.681785, 7.456484], [3.521544, 1.596188, 6.797424], [4.931898, 3.878274, 6.159297], [6.343506, 6.229575, 17.341156], [7.756972, 0.177721, 16.885164], [6.34595, 1.961671, 18.610465], [7.756972, 4.387296, 19.000355], [6.344293, -1.638536, 19.920459], [7.756972, 0.640179, 20.569666], [6.342078, 3.016685, 21.187835], [7.756972, 5.334284, 21.736119], [6.325255, 1.23314, 0.422489], [7.756972, 3.53358, 1.0391], [6.344516, 5.912815, 1.640625], [7.756972, 8.213133, 2.19118], [6.340572, 2.158958, 3.26977], [7.756972, 4.578113, 3.598596], [6.341951, 6.290804, 5.374578], [7.756972, 0.193681, 4.806844], [6.344615, 2.566246, 16.022503], [7.756972, 4.864601, 15.412624], [6.345189, -1.212587, 14.765168], [7.756972, 1.103839, 14.11601], [6.345435, 3.468619, 13.384442], [7.756972, 5.824512, 12.77649], [6.345593, -0.297293, 12.09652], [7.756972, 2.042422, 11.439979], [6.345924, 4.41863, 10.758608], [7.756972, 6.757647, 10.098051], [6.346537, 0.642912, 9.422217], [7.756972, 2.99183, 8.806606], [6.345803, 5.352768, 8.079177], [7.756972, 7.68783, 7.438336], [6.355866, 1.587138, 6.762787], [7.756972, 3.882204, 6.166726]]}, "relaxed_by_dft_angstrom": {"symbols": ["Al", "Al", "Al", "Al", "Al", "Al", "Al", "Al", "Al", "Al", "Al", "Al", "Al", "Al", "Al", "Al", "Al", "Al", "Al", "Al", "Al", "Al", "Al", "Al", "Al", "Al", "Al", "Al", "Al", "Al", "Al", "Al", "Al", "Al", "Al", "Al", "Al", "Al", "Al", "Al", "Al", "Al", "Al", "Al", "Al", "Al", "Al", "Al", "Al", "Al", "Al", "Al", "Al", "Al", "Al", "Al", "Al", "Al", "Al", "Al", "Al", "Al", "Al", "Al", "Al", "Al", "Al", "Al", "Al", "Al", "Al", "Al", "Al", "Al", "Al", "Ag", "Al", "Al", "Al", "Al", "Al", "Al", "Al", "Al", "Al", "Al", "Al", "Al", "Al", "Al", "Al", "Al", "Al", "Al", "Al", "Al"], "cell": [[8.470856, 0.0, 0.0], [0.0, 8.470856, 0.0], [0.0, -1.976533, 22.169873]], "positions": [[0.697489, 6.225239, 17.339811], [2.10886, 0.173967, 16.884601], [0.698533, 1.961303, 18.611067], [2.108619, 4.39455, 19.029288], [0.700108, -1.646276, 19.918635], [2.110798, 0.637073, 20.565203], [0.698675, 3.020439, 21.195849], [2.116781, 5.343834, 21.763115], [0.709145, 1.233948, 0.415596], [2.108835, 3.532551, 1.046825], [0.69333, 5.93519, 1.655759], [2.108831, 8.226952, 2.275695], [0.699596, 2.144074, 3.260693], [2.111079, 4.595813, 3.592429], [0.699623, 6.289234, 5.362176], [2.11835, 0.225727, 4.871283], [0.696138, 2.568859, 16.023091], [2.11, 4.865179, 15.408145], [0.69765, -1.210364, 14.765917], [2.108578, 1.101985, 14.120297], [0.697691, 3.464901, 13.38291], [2.110497, 5.823245, 12.776319], [0.697473, -0.296951, 12.101181], [2.109504, 2.040645, 11.439372], [0.697041, 4.420028, 10.760657], [2.108368, 6.759571, 10.102341], [0.696197, 0.642795, 9.421509], [2.106443, 2.995349, 8.809445], [0.696032, 5.356819, 8.08256], [2.109205, 7.68051, 7.453525], [0.691499, 1.590911, 6.763865], [2.107718, 3.886532, 6.160735], [3.521544, 6.224291, 17.341883], [4.934228, 0.173967, 16.884601], [3.521544, 1.965272, 18.612306], [4.934469, 4.39455, 19.029288], [3.521544, -1.640532, 19.916295], [4.93229, 0.637073, 20.565203], [3.521544, 3.009756, 21.194994], [4.926307, 5.343834, 21.763115], [3.521544, 1.217023, 0.432274], [4.934253, 3.532551, 1.046825], [3.521544, 5.941584, 1.646451], [4.934257, 8.226952, 2.275695], [3.521544, 2.140843, 3.224106], [4.932009, 4.595813, 3.592429], [3.521544, 6.28922, 5.366293], [4.924738, 0.225727, 4.871283], [3.521544, 2.566224, 16.022064], [4.933088, 4.865179, 15.408145], [3.521544, -1.211164, 14.766479], [4.93451, 1.101985, 14.120297], [3.521544, 3.46359, 13.382016], [4.932591, 5.823245, 12.776319], [3.521544, -0.296889, 12.101913], [4.933584, 2.040645, 11.439372], [3.521544, 4.419488, 10.758005], [4.93472, 6.759571, 10.102341], [3.521544, 0.642152, 9.427221], [4.936644, 2.995349, 8.809445], [3.521544, 5.351075, 8.084848], [4.933883, 7.68051, 7.453525], [3.521544, 1.600442, 6.788732], [4.93537, 3.886532, 6.160735], [6.345599, 6.225239, 17.339811], [7.756972, 0.174747, 16.884964], [6.344555, 1.961303, 18.611067], [7.756972, 4.388605, 19.009513], [6.34298, -1.646276, 19.918635], [7.756972, 0.635115, 20.563356], [6.344413, 3.020439, 21.195849], [7.756972, 5.344363, 21.749536], [6.333942, 1.233948, 0.415596], [7.756972, 3.547087, 1.032699], [6.349758, 5.93519, 1.655759], [7.756972, 8.242217, 2.19843], [6.343492, 2.144074, 3.260693], [7.756972, 4.561436, 3.596659], [6.343464, 6.289234, 5.362176], [7.756972, 0.194083, 4.817719], [6.34695, 2.568859, 16.023091], [7.756972, 4.866583, 15.407299], [6.345437, -1.210364, 14.765917], [7.756972, 1.104329, 14.119991], [6.345397, 3.464901, 13.38291], [7.756972, 5.82497, 12.776059], [6.345615, -0.296951, 12.101181], [7.756972, 2.039492, 11.440418], [6.346047, 4.420028, 10.760657], [7.756972, 6.761156, 10.101155], [6.34689, 0.642795, 9.421509], [7.756972, 2.994118, 8.808867], [6.347055, 5.356819, 8.08256], [7.756972, 7.684703, 7.442232], [6.351589, 1.590911, 6.763865], [7.756972, 3.889361, 6.170547]]}}, {"cell": "Σ9(221) tilt boundary with one Ag", "site": "in place of one Al, 0.1 Å from site 7, with like sites only 2.82 Å apart, 11 neighbours at 2.73–2.89 Å and the next at 3.61", "energy_from_the_grain_eV": -0.068, "k_mesh": [6, 6, 2], "energy_eV": -58937.34899584302, "stress_GPa": [[0.6505, -0.0, -0.0], [-0.0, 0.3345, -0.0764], [-0.0, -0.0764, -0.3326]], "total_site_moment_bohr_magnetons": 0.0, "start_made_by": "relaxation in the learned potential PET-OMat", "start_angstrom": {"symbols": ["Al", "Al", "Al", "Al", "Al", "Al", "Al", "Al", "Al", "Al", "Al", "Al", "Al", "Al", "Al", "Al", "Al", "Al", "Al", "Al", "Al", "Al", "Al", "Al", "Al", "Al", "Al", "Al", "Al", "Al", "Al", "Al", "Al", "Al", "Al", "Al", "Al", "Al", "Al", "Al", "Al", "Al", "Al", "Al", "Al", "Al", "Al", "Al", "Al", "Al", "Al", "Al", "Al", "Al", "Al", "Al", "Al", "Al", "Al", "Al", "Al", "Al", "Ag", "Al", "Al", "Al", "Al", "Al", "Al", "Al", "Al", "Al", "Al", "Al", "Al", "Al", "Al", "Al", "Al", "Al", "Al", "Al", "Al", "Al", "Al", "Al", "Al", "Al", "Al", "Al", "Al", "Al", "Al", "Al", "Al", "Al"], "cell": [[8.470856, 0.0, 0.0], [0.0, 8.470856, 0.0], [0.0, -1.976533, 22.169873]], "positions": [[0.697533, 6.232925, 17.34217], [2.109169, 0.181233, 16.879875], [0.697623, 1.947854, 18.612796], [2.109466, 4.379116, 19.010697], [0.696883, -1.674226, 19.92498], [2.108779, 0.608531, 20.558913], [0.696539, 2.996597, 21.180136], [2.10954, 5.319529, 21.767136], [0.695689, 1.192578, 0.434649], [2.107544, 3.520473, 1.018252], [0.698555, 5.903328, 1.648719], [2.111998, 8.186865, 2.272803], [0.697434, 2.134607, 3.193882], [2.110873, 4.557958, 3.597243], [0.69623, 6.333418, 5.330311], [2.104987, 0.267024, 4.849477], [0.697507, 2.576996, 16.032172], [2.109466, 4.871791, 15.415489], [0.697753, -1.206229, 14.765844], [2.109351, 1.112737, 14.12419], [0.697739, 3.474551, 13.393332], [2.109538, 5.832691, 12.782946], [0.698036, -0.286433, 12.101024], [2.110163, 2.050784, 11.446132], [0.695693, 4.434751, 10.774451], [2.108774, 6.767241, 10.102883], [0.697301, 0.651249, 9.428329], [2.110574, 3.017713, 8.831507], [0.69475, 5.359584, 8.087062], [2.104589, 7.677846, 7.440621], [0.696192, 1.61364, 6.813196], [2.098195, 3.928546, 6.17489], [3.521544, 6.232613, 17.341162], [4.933918, 0.181233, 16.879875], [3.521544, 1.946774, 18.612263], [4.933622, 4.379116, 19.010697], [3.521544, -1.67318, 19.921416], [4.934308, 0.608531, 20.558913], [3.521544, 2.9967, 21.177399], [4.933548, 5.319529, 21.767136], [3.521544, 1.192904, 0.421946], [4.935543, 3.520473, 1.018252], [3.521544, 5.902982, 1.646223], [4.93109, 8.186865, 2.272803], [3.521544, 2.126756, 3.146107], [4.932215, 4.557958, 3.597243], [3.521544, 6.31794, 5.321626], [4.9381, 0.267024, 4.849477], [3.521544, 2.57721, 16.031534], [4.933621, 4.871791, 15.415489], [3.521544, -1.205994, 14.767677], [4.933737, 1.112737, 14.12419], [3.521544, 3.475232, 13.389809], [4.93355, 5.832691, 12.782946], [3.521544, -0.291377, 12.108575], [4.932924, 2.050784, 11.446132], [3.521544, 4.43109, 10.764694], [4.934314, 6.767241, 10.102883], [3.521544, 0.6417, 9.447814], [4.932513, 3.017713, 8.831507], [3.521544, 5.377301, 8.081213], [4.938499, 7.677846, 7.440621], [3.521544, 1.62649, 6.746373], [4.944892, 3.928546, 6.17489], [6.345554, 6.232925, 17.34217], [7.756972, 0.181843, 16.879557], [6.345464, 1.947854, 18.612796], [7.756972, 4.379991, 19.01342], [6.346205, -1.674226, 19.92498], [7.756972, 0.609159, 20.560524], [6.346549, 2.996597, 21.180136], [7.756972, 5.321504, 21.774879], [6.347399, 1.192578, 0.434649], [7.756972, 3.518063, 1.027438], [6.344532, 5.903328, 1.648719], [7.756972, 8.186337, 2.29072], [6.345653, 2.134607, 3.193882], [7.756972, 4.566692, 3.599448], [6.346857, 6.333418, 5.330311], [7.756972, 0.288738, 4.873077], [6.345581, 2.576996, 16.032172], [7.756972, 4.871989, 15.414187], [6.345334, -1.206229, 14.765844], [7.756972, 1.112359, 14.122485], [6.345348, 3.474551, 13.393332], [7.756972, 5.834096, 12.781022], [6.345052, -0.286433, 12.101024], [7.756972, 2.053758, 11.442651], [6.347394, 4.434751, 10.774451], [7.756972, 6.774168, 10.101222], [6.345786, 0.651249, 9.428329], [7.756972, 3.009153, 8.820629], [6.348338, 5.359584, 8.087062], [7.756972, 7.691064, 7.436685], [6.346895, 1.61364, 6.813196], [7.756972, 3.897402, 6.169135]]}, "relaxed_by_dft_angstrom": {"symbols": ["Al", "Al", "Al", "Al", "Al", "Al", "Al", "Al", "Al", "Al", "Al", "Al", "Al", "Al", "Al", "Al", "Al", "Al", "Al", "Al", "Al", "Al", "Al", "Al", "Al", "Al", "Al", "Al", "Al", "Al", "Al", "Al", "Al", "Al", "Al", "Al", "Al", "Al", "Al", "Al", "Al", "Al", "Al", "Al", "Al", "Al", "Al", "Al", "Al", "Al", "Al", "Al", "Al", "Al", "Al", "Al", "Al", "Al", "Al", "Al", "Al", "Al", "Ag", "Al", "Al", "Al", "Al", "Al", "Al", "Al", "Al", "Al", "Al", "Al", "Al", "Al", "Al", "Al", "Al", "Al", "Al", "Al", "Al", "Al", "Al", "Al", "Al", "Al", "Al", "Al", "Al", "Al", "Al", "Al", "Al", "Al"], "cell": [[8.470856, 0.0, 0.0], [0.0, 8.470856, 0.0], [0.0, -1.976533, 22.169873]], "positions": [[0.699277, 6.231367, 17.342497], [2.110003, 0.183543, 16.87074], [0.698172, 1.9432, 18.609867], [2.110236, 4.378521, 19.008318], [0.69698, -1.672051, 19.923472], [2.110102, 0.609655, 20.559253], [0.697297, 2.997, 21.178427], [2.108883, 5.317799, 21.76462], [0.698559, 1.194066, 0.432679], [2.108522, 3.519317, 1.017559], [0.697165, 5.898186, 1.643936], [2.110067, 8.183046, 2.265284], [0.697467, 2.130498, 3.191357], [2.106476, 4.554018, 3.597275], [0.695079, 6.320637, 5.34139], [2.107251, 0.255814, 4.846405], [0.69769, 2.583192, 16.035135], [2.109855, 4.874502, 15.415058], [0.697274, -1.204762, 14.767402], [2.108817, 1.117021, 14.12809], [0.697021, 3.475102, 13.396633], [2.110044, 5.831004, 12.783608], [0.698254, -0.286533, 12.109569], [2.110486, 2.049274, 11.445691], [0.697678, 4.432053, 10.773663], [2.110935, 6.775573, 10.106791], [0.693986, 0.653418, 9.436588], [2.11217, 3.016515, 8.826932], [0.696098, 5.364843, 8.092277], [2.105345, 7.68539, 7.444567], [0.695693, 1.61495, 6.802061], [2.106257, 3.932573, 6.182606], [3.521544, 6.233928, 17.340712], [4.933085, 0.183543, 16.87074], [3.521544, 1.945212, 18.61092], [4.932852, 4.378521, 19.008318], [3.521544, -1.674452, 19.919853], [4.932986, 0.609655, 20.559253], [3.521544, 2.996529, 21.180678], [4.934205, 5.317799, 21.76462], [3.521544, 1.192396, 0.424353], [4.934565, 3.519317, 1.017559], [3.521544, 5.899544, 1.648807], [4.933021, 8.183046, 2.265284], [3.521544, 2.130369, 3.150877], [4.936611, 4.554018, 3.597275], [3.521544, 6.302062, 5.32592], [4.935837, 0.255814, 4.846405], [3.521544, 2.584007, 16.034504], [4.933232, 4.874502, 15.415058], [3.521544, -1.204124, 14.764107], [4.934271, 1.117021, 14.12809], [3.521544, 3.470183, 13.392564], [4.933044, 5.831004, 12.783608], [3.521544, -0.288642, 12.107079], [4.932602, 2.049274, 11.445691], [3.521544, 4.431576, 10.767051], [4.932152, 6.775573, 10.106791], [3.521544, 0.65547, 9.430716], [4.930917, 3.016515, 8.826932], [3.521544, 5.388297, 8.094019], [4.937743, 7.68539, 7.444567], [3.521544, 1.629961, 6.729678], [4.936831, 3.932573, 6.182606], [6.34381, 6.231367, 17.342497], [7.756972, 0.178146, 16.8726], [6.344916, 1.9432, 18.609867], [7.756972, 4.377205, 19.006386], [6.346108, -1.672051, 19.923472], [7.756972, 0.611911, 20.561782], [6.345791, 2.997, 21.178427], [7.756972, 5.321444, 21.770218], [6.344528, 1.194066, 0.432679], [7.756972, 3.516936, 1.024272], [6.345922, 5.898186, 1.643936], [7.756972, 8.185112, 2.278859], [6.345621, 2.130498, 3.191357], [7.756972, 4.565171, 3.596461], [6.348009, 6.320637, 5.34139], [7.756972, 0.276868, 4.867136], [6.345397, 2.583192, 16.035135], [7.756972, 4.872744, 15.415652], [6.345813, -1.204762, 14.767402], [7.756972, 1.116765, 14.128793], [6.346066, 3.475102, 13.396633], [7.756972, 5.835508, 12.78591], [6.344833, -0.286533, 12.109569], [7.756972, 2.054392, 11.447242], [6.345409, 4.432053, 10.773663], [7.756972, 6.772082, 10.109107], [6.349102, 0.653418, 9.436588], [7.756972, 3.011222, 8.819612], [6.346989, 5.364843, 8.092277], [7.756972, 7.694038, 7.447591], [6.347395, 1.61495, 6.802061], [7.756972, 3.902672, 6.172169]]}}, {"cell": "Σ9(221) tilt boundary with one Ag", "site": "interstitial, with like sites only 2.13 Å apart, 9 neighbours at 2.45–2.99 Å and the next at 3.44", "energy_from_the_grain_eV": 0.382, "k_mesh": [6, 6, 2], "energy_eV": -59477.24411681378, "stress_GPa": [[-0.0146, -0.1186, 0.1733], [-0.1186, -0.3474, 0.0147], [0.1733, 0.0147, -1.3183]], "total_site_moment_bohr_magnetons": 0.0, "start_made_by": "relaxation in the learned potential PET-OMat", "start_angstrom": {"symbols": ["Al", "Al", "Al", "Al", "Al", "Al", "Al", "Al", "Al", "Al", "Al", "Al", "Al", "Al", "Al", "Al", "Al", "Al", "Al", "Al", "Al", "Al", "Al", "Al", "Al", "Al", "Al", "Al", "Al", "Al", "Al", "Al", "Al", "Al", "Al", "Al", "Al", "Al", "Al", "Al", "Al", "Al", "Al", "Al", "Al", "Al", "Al", "Al", "Al", "Al", "Al", "Al", "Al", "Al", "Al", "Al", "Al", "Al", "Al", "Al", "Al", "Al", "Al", "Al", "Al", "Al", "Al", "Al", "Al", "Al", "Al", "Al", "Al", "Al", "Al", "Al", "Al", "Al", "Al", "Al", "Al", "Al", "Al", "Al", "Al", "Al", "Al", "Al", "Al", "Al", "Al", "Al", "Al", "Al", "Al", "Al", "Ag"], "cell": [[8.470856, 0.0, 0.0], [0.0, 8.470856, 0.0], [0.0, -1.976533, 22.169873]], "positions": [[0.725408, 6.126715, 17.301548], [2.13339, 0.089215, 17.095966], [0.791039, 2.148577, 18.539975], [2.185005, 4.541429, 19.098545], [0.803968, -1.41616, 19.798161], [2.208988, 0.840902, 20.481372], [0.794064, 3.171838, 21.073291], [2.223072, 5.587448, 21.688091], [0.782603, 1.456517, 0.321821], [2.225105, 3.735971, 0.979637], [0.761514, 6.080325, 1.368945], [2.318032, 8.628544, 2.090965], [0.739047, 2.424061, 3.144416], [2.227748, 4.677285, 3.544495], [0.487313, 5.963028, 5.876589], [2.146131, 0.693223, 4.808271], [0.668987, 2.366385, 15.959665], [2.098178, 4.703574, 15.411083], [0.668369, -1.333389, 14.795786], [2.083469, 0.935847, 14.104587], [0.667233, 3.317291, 13.397613], [2.075316, 5.680948, 12.809935], [0.657507, -0.461508, 12.106037], [2.067935, 1.894308, 11.462284], [0.648853, 4.252583, 10.836894], [2.067801, 6.603574, 10.128562], [0.638296, 0.499065, 9.489066], [2.062229, 2.8465, 8.834112], [0.642909, 5.126903, 8.277586], [2.03979, 7.581021, 7.500361], [0.61052, 1.448273, 6.889473], [2.042851, 3.642096, 6.068671], [3.54785, 6.120749, 17.29232], [4.954032, 0.092332, 17.116606], [3.61121, 2.174126, 18.567719], [5.007295, 4.546525, 19.104051], [3.632922, -1.406156, 19.767165], [5.043322, 0.860292, 20.461602], [3.627922, 3.208894, 21.166423], [5.040886, 5.58828, 21.685562], [3.68516, 1.473875, 0.2617], [5.054583, 3.748079, 1.002382], [3.618934, 6.177783, 1.583237], [5.084954, 8.486071, 2.20038], [3.694292, 2.340258, 3.156967], [4.99098, 4.792315, 3.556406], [3.381096, 6.292288, 5.458704], [4.88196, 0.172928, 4.857741], [3.494065, 2.366074, 15.969921], [4.921847, 4.70123, 15.40833], [3.493164, -1.331871, 14.797873], [4.903934, 0.938871, 14.104618], [3.490796, 3.325238, 13.383139], [4.895493, 5.681967, 12.806713], [3.482481, -0.461014, 12.112828], [4.885983, 1.900686, 11.460089], [3.472996, 4.276923, 10.779826], [4.880845, 6.588862, 10.117678], [3.46573, 0.491633, 9.49809], [4.886361, 2.877575, 8.830154], [3.448258, 5.18366, 8.063638], [4.856368, 7.558366, 7.515078], [3.517393, 1.465445, 6.921751], [4.846101, 3.737785, 6.059774], [6.370636, 6.122533, 17.291731], [7.774776, 0.091998, 17.09446], [6.439699, 2.177609, 18.557689], [7.828819, 4.545371, 19.096076], [6.451749, -1.406547, 19.771556], [7.851827, 0.843481, 20.473139], [6.442452, 3.21246, 21.156889], [7.847182, 5.590798, 21.690195], [6.447114, 1.452339, 0.310586], [7.833579, 3.732134, 1.009017], [6.420574, 6.154337, 1.575927], [7.840138, 8.517405, 2.195813], [6.444628, 2.282241, 3.540375], [7.798849, 4.81549, 3.566433], [6.213056, 6.238229, 5.519199], [7.733513, 0.127322, 4.9146], [6.316104, 2.364957, 15.96411], [7.745969, 4.703362, 15.412528], [6.313439, -1.3305, 14.797168], [7.727886, 0.935689, 14.101796], [6.312758, 3.324693, 13.382781], [7.717658, 5.682166, 12.815369], [6.29881, -0.456475, 12.111066], [7.711558, 1.89398, 11.460452], [6.294686, 4.27469, 10.78887], [7.694544, 6.598111, 10.149017], [6.272649, 0.503706, 9.487592], [7.682103, 2.847471, 8.826825], [6.282278, 5.171624, 8.076916], [7.662315, 7.572151, 7.560577], [6.265331, 1.44736, 6.833991], [7.64302, 3.629921, 6.0371], [1.127557, 7.057031, 3.705075]]}, "relaxed_by_dft_angstrom": {"symbols": ["Al", "Al", "Al", "Al", "Al", "Al", "Al", "Al", "Al", "Al", "Al", "Al", "Al", "Al", "Al", "Al", "Al", "Al", "Al", "Al", "Al", "Al", "Al", "Al", "Al", "Al", "Al", "Al", "Al", "Al", "Al", "Al", "Al", "Al", "Al", "Al", "Al", "Al", "Al", "Al", "Al", "Al", "Al", "Al", "Al", "Al", "Al", "Al", "Al", "Al", "Al", "Al", "Al", "Al", "Al", "Al", "Al", "Al", "Al", "Al", "Al", "Al", "Al", "Al", "Al", "Al", "Al", "Al", "Al", "Al", "Al", "Al", "Al", "Al", "Al", "Al", "Al", "Al", "Al", "Al", "Al", "Al", "Al", "Al", "Al", "Al", "Al", "Al", "Al", "Al", "Al", "Al", "Al", "Al", "Al", "Al", "Ag"], "cell": [[8.470856, 0.0, 0.0], [0.0, 8.470856, 0.0], [0.0, -1.976533, 22.169873]], "positions": [[0.718605, 6.121626, 17.295338], [2.12522, 0.076865, 17.081528], [0.792431, 2.147275, 18.553721], [2.187384, 4.547737, 19.072463], [0.806978, -1.42169, 19.785208], [2.214002, 0.828618, 20.483129], [0.793882, 3.171016, 21.089881], [2.221954, 5.575778, 21.68417], [0.792597, 1.445651, 0.325424], [2.22763, 3.72971, 0.978928], [0.77419, 6.083532, 1.391514], [2.317097, 8.600253, 2.109678], [0.749707, 2.39998, 3.146534], [2.212403, 4.666828, 3.547424], [0.518213, 5.955769, 5.817054], [2.151326, 0.655188, 4.827866], [0.666708, 2.385699, 15.971935], [2.095526, 4.711454, 15.410338], [0.671165, -1.323609, 14.800229], [2.08059, 0.945045, 14.121036], [0.666587, 3.321, 13.400076], [2.074268, 5.69008, 12.812934], [0.657614, -0.451802, 12.118582], [2.067968, 1.893922, 11.467898], [0.648375, 4.260792, 10.834572], [2.064587, 6.610169, 10.134255], [0.640613, 0.496488, 9.486758], [2.0629, 2.849991, 8.845654], [0.64406, 5.138057, 8.259403], [2.043153, 7.579343, 7.495293], [0.619482, 1.464409, 6.887474], [2.050597, 3.660545, 6.081088], [3.542603, 6.115919, 17.285995], [4.945824, 0.080168, 17.095881], [3.613623, 2.168732, 18.575453], [5.00979, 4.554918, 19.086702], [3.635233, -1.411377, 19.759013], [5.043173, 0.848116, 20.471846], [3.627244, 3.199116, 21.170818], [5.03759, 5.576139, 21.690721], [3.672762, 1.45543, 0.278084], [5.055177, 3.727379, 1.005977], [3.61855, 6.16638, 1.586793], [5.079194, 8.46804, 2.209941], [3.681081, 2.326978, 3.176802], [4.987448, 4.781176, 3.551336], [3.390229, 6.291309, 5.410991], [4.892919, 0.183225, 4.86537], [3.492088, 2.384002, 15.97803], [4.919591, 4.711586, 15.401501], [3.496309, -1.323379, 14.800725], [4.901956, 0.947282, 14.119454], [3.489931, 3.327762, 13.386597], [4.897302, 5.691232, 12.802979], [3.481478, -0.452231, 12.120593], [4.88769, 1.901745, 11.463213], [3.471918, 4.282388, 10.784961], [4.880326, 6.59822, 10.119349], [3.467834, 0.491611, 9.488099], [4.885734, 2.879856, 8.840961], [3.449222, 5.192951, 8.07071], [4.858659, 7.553065, 7.504574], [3.51224, 1.476039, 6.917877], [4.848615, 3.750146, 6.069595], [6.362808, 6.119332, 17.28989], [7.767656, 0.079964, 17.078589], [6.442222, 2.170254, 18.567176], [7.830958, 4.551029, 19.073969], [6.454123, -1.411374, 19.769145], [7.855926, 0.830979, 20.479154], [6.440899, 3.201151, 21.16127], [7.85218, 5.577272, 21.692319], [6.445269, 1.437795, 0.316255], [7.833673, 3.726041, 1.00154], [6.426948, 6.149983, 1.573967], [7.83585, 8.514838, 2.190957], [6.433913, 2.291822, 3.513696], [7.79532, 4.78799, 3.561395], [6.233296, 6.232224, 5.473563], [7.722831, 0.167167, 4.913688], [6.313941, 2.382664, 15.972565], [7.742694, 4.712036, 15.410608], [6.316192, -1.322095, 14.80262], [7.725917, 0.944707, 14.118672], [6.313931, 3.328028, 13.385319], [7.71832, 5.692107, 12.815238], [6.299203, -0.447659, 12.119494], [7.710653, 1.895277, 11.46432], [6.29852, 4.281725, 10.789617], [7.697785, 6.607414, 10.148838], [6.277455, 0.498213, 9.479485], [7.68888, 2.848773, 8.83829], [6.287422, 5.183529, 8.079657], [7.672573, 7.566351, 7.540022], [6.264773, 1.461876, 6.844811], [7.642667, 3.651511, 6.052171], [1.063199, 7.069032, 3.700559]]}}, {"cell": "clean Σ5(100) twist boundary", "dft_version": "0.2.0", "k_mesh": [6, 6, 3], "energy_eV": -54036.166328164334, "stress_GPa": [[-0.0822, -0.0, -0.0], [-0.0, -0.0822, -0.0], [-0.0, -0.0, 0.0607]], "total_site_moment_bohr_magnetons": 0.0, "start_made_by": "relaxation in the learned potential PET-OMat", "start_angstrom": {"symbols": ["Al", "Al", "Al", "Al", "Al", "Al", "Al", "Al", "Al", "Al", "Al", "Al", "Al", "Al", "Al", "Al", "Al", "Al", "Al", "Al", "Al", "Al", "Al", "Al", "Al", "Al", "Al", "Al", "Al", "Al", "Al", "Al", "Al", "Al", "Al", "Al", "Al", "Al", "Al", "Al", "Al", "Al", "Al", "Al", "Al", "Al", "Al", "Al", "Al", "Al", "Al", "Al", "Al", "Al", "Al", "Al", "Al", "Al", "Al", "Al", "Al", "Al", "Al", "Al", "Al", "Al", "Al", "Al", "Al", "Al", "Al", "Al", "Al", "Al", "Al", "Al", "Al", "Al", "Al", "Al", "Al", "Al", "Al", "Al", "Al", "Al", "Al", "Al", "Al", "Al", "Al", "Al", "Al", "Al", "Al", "Al", "Al", "Al", "Al", "Al"], "cell": [[8.470856, -2.823619, 0.0], [2.823619, 8.470856, 0.0], [0.0, 0.0, 20.58118]], "positions": [[8.517348, 2.844556, 16.66995], [2.781932, 2.82742, 16.66995], [2.834589, 5.615518, 16.66995], [8.473259, -2.81125, 16.311256], [8.464691, 0.056458, 16.66995], [9.920621, 4.264508, 18.564726], [4.254542, 4.212245, 18.564726], [7.044739, 1.459731, 18.564726], [1.37866, 1.407468, 18.564726], [9.885069, 1.424179, 18.669781], [8.473259, -2.81125, 0.010575], [8.441166, 0.01329, 0.010575], [8.47418, 2.868081, 0.010575], [2.8251, 2.803895, 0.010575], [2.858114, 5.658686, 0.010575], [1.37866, 1.407468, 2.037605], [9.885069, 1.424179, 1.93255], [9.920621, 4.264508, 2.037605], [4.254542, 4.212245, 2.037605], [7.044739, 1.459731, 2.037605], [2.781932, 2.82742, 3.932381], [2.834589, 5.615518, 3.932381], [5.64964, 2.835988, 4.291075], [8.464691, 0.056458, 3.932381], [8.517348, 2.844556, 3.932381], [3.141691, 6.536823, 14.222971], [8.15759, -0.864847, 14.222971], [7.596043, 3.151658, 14.222971], [9.885069, 1.424179, 14.581665], [3.703238, 2.520319, 14.222971], [7.943236, 1.160232, 12.328196], [1.678159, 2.305965, 12.328196], [9.621122, 3.366012, 12.328196], [3.356045, 4.511744, 12.328196], [5.64964, 2.835988, 12.22314], [9.885069, 1.424179, 10.301166], [3.654588, 2.527399, 10.301166], [3.13461, 6.488174, 10.301166], [8.16467, -0.816198, 10.301166], [7.644692, 3.144577, 10.301166], [3.356045, 4.511744, 8.274135], [8.473259, -2.81125, 8.379191], [7.943236, 1.160232, 8.274135], [1.678159, 2.305965, 8.274135], [9.621122, 3.366012, 8.274135], [8.15759, -0.864847, 6.37936], [7.596043, 3.151658, 6.37936], [9.885069, 1.424179, 6.020666], [3.703238, 2.520319, 6.37936], [3.141691, 6.536823, 6.37936], [2.870111, 0.020937, 16.66995], [8.42917, 5.651039, 16.66995], [5.658208, -0.03172, 16.66995], [5.64964, 2.835988, 16.311256], [5.641073, 5.703696, 16.66995], [4.273384, 1.44089, 18.564726], [7.078161, -1.434993, 18.564726], [4.22112, 7.106969, 18.564726], [7.025897, 4.231086, 18.564726], [4.237831, -1.39944, 18.669781], [5.64964, 2.835988, 0.010575], [5.617548, 5.660528, 0.010575], [2.826943, 0.044462, 0.010575], [8.472338, 5.627514, 0.010575], [5.681733, 0.011448, 0.010575], [7.025897, 4.231086, 2.037605], [4.237831, -1.39944, 1.93255], [4.273384, 1.44089, 2.037605], [7.078161, -1.434993, 2.037605], [4.22112, 7.106969, 2.037605], [8.42917, 5.651039, 3.932381], [5.658208, -0.03172, 3.932381], [0.002403, 0.012369, 4.291075], [5.641073, 5.703696, 3.932381], [2.870111, 0.020937, 3.932381], [5.96531, 0.889586, 14.222971], [5.333971, 4.782391, 14.222971], [1.948805, 0.328039, 14.222971], [4.237831, -1.39944, 14.581665], [9.350475, 5.343937, 14.222971], [5.119617, 6.80747, 12.328196], [7.325396, 5.129583, 12.328196], [3.973885, 0.542393, 12.328196], [6.179664, -1.135494, 12.328196], [0.002403, 0.012369, 12.22314], [4.237831, -1.39944, 10.301166], [9.301826, 5.351018, 10.301166], [5.958229, 0.840936, 10.301166], [5.341052, 4.83104, 10.301166], [1.997455, 0.320958, 10.301166], [6.179664, -1.135494, 8.274135], [5.64964, 2.835988, 8.379191], [5.119617, 6.80747, 8.274135], [7.325396, 5.129583, 8.274135], [3.973885, 0.542393, 8.274135], [5.333971, 4.782391, 6.37936], [1.948805, 0.328039, 6.37936], [4.237831, -1.39944, 6.020666], [9.350475, 5.343937, 6.37936], [5.96531, 0.889586, 6.37936]]}, "relaxed_by_dft_angstrom": {"symbols": ["Al", "Al", "Al", "Al", "Al", "Al", "Al", "Al", "Al", "Al", "Al", "Al", "Al", "Al", "Al", "Al", "Al", "Al", "Al", "Al", "Al", "Al", "Al", "Al", "Al", "Al", "Al", "Al", "Al", "Al", "Al", "Al", "Al", "Al", "Al", "Al", "Al", "Al", "Al", "Al", "Al", "Al", "Al", "Al", "Al", "Al", "Al", "Al", "Al", "Al", "Al", "Al", "Al", "Al", "Al", "Al", "Al", "Al", "Al", "Al", "Al", "Al", "Al", "Al", "Al", "Al", "Al", "Al", "Al", "Al", "Al", "Al", "Al", "Al", "Al", "Al", "Al", "Al", "Al", "Al", "Al", "Al", "Al", "Al", "Al", "Al", "Al", "Al", "Al", "Al", "Al", "Al", "Al", "Al", "Al", "Al", "Al", "Al", "Al", "Al"], "cell": [[8.470856, -2.823619, 0.0], [2.823619, 8.470856, 0.0], [0.0, 0.0, 20.58118]], "positions": [[8.516892, 2.835387, 16.662314], [2.782389, 2.836589, 16.662314], [2.825421, 5.615974, 16.662314], [8.473259, -2.811249, 16.359196], [8.47386, 0.056002, 16.662314], [9.909725, 4.260943, 18.573908], [4.250977, 4.223141, 18.573908], [7.048304, 1.448835, 18.573908], [1.389556, 1.411033, 18.573908], [9.885068, 1.424179, 18.658242], [8.473259, -2.811249, 0.010576], [8.453695, 0.012795, 0.010576], [8.473685, 2.855552, 0.010576], [2.825596, 2.816424, 0.010576], [2.845586, 5.659181, 0.010576], [1.389556, 1.411033, 2.028423], [9.885068, 1.424179, 1.944089], [9.909725, 4.260943, 2.028423], [4.250977, 4.223141, 2.028423], [7.048304, 1.448835, 2.028423], [2.782389, 2.836589, 3.940017], [2.825421, 5.615974, 3.940017], [5.64964, 2.835988, 4.243135], [8.47386, 0.056002, 3.940017], [8.516892, 2.835387, 3.940017], [3.134082, 6.541959, 14.230607], [8.165199, -0.869983, 14.230607], [7.590907, 3.144048, 14.230607], [9.885068, 1.424179, 14.533725], [3.708374, 2.527928, 14.230607], [7.933846, 1.153654, 12.319013], [1.684737, 2.296575, 12.319013], [9.614544, 3.375401, 12.319013], [3.365435, 4.518322, 12.319013], [5.64964, 2.835988, 12.234679], [9.885068, 1.424179, 10.301166], [3.66171, 2.53772, 10.301166], [3.12429, 6.495295, 10.301166], [8.174991, -0.823319, 10.301166], [7.637571, 3.134256, 10.301166], [3.365435, 4.518322, 8.283318], [8.473259, -2.811249, 8.367652], [7.933846, 1.153654, 8.283318], [1.684737, 2.296575, 8.283318], [9.614544, 3.375401, 8.283318], [8.165199, -0.869983, 6.371724], [7.590907, 3.144048, 6.371724], [9.885068, 1.424179, 6.068606], [3.708374, 2.527928, 6.371724], [3.134082, 6.541959, 6.371724], [2.869654, 0.011768, 16.662314], [8.429627, 5.660208, 16.662314], [5.649039, -0.031263, 16.662314], [5.64964, 2.835988, 16.359196], [5.650242, 5.703239, 16.662314], [4.262487, 1.437325, 18.573908], [7.074596, -1.424096, 18.573908], [4.224685, 7.096072, 18.573908], [7.036793, 4.234651, 18.573908], [4.237831, -1.39944, 18.658242], [5.64964, 2.835988, 0.010576], [5.630077, 5.660033, 0.010576], [2.826447, 0.031933, 0.010576], [8.472833, 5.640043, 0.010576], [5.669204, 0.011943, 0.010576], [7.036793, 4.234651, 2.028423], [4.237831, -1.39944, 1.944089], [4.262487, 1.437325, 2.028423], [7.074596, -1.424096, 2.028423], [4.224685, 7.096072, 2.028423], [8.429627, 5.660208, 3.940017], [5.649039, -0.031263, 3.940017], [0.002403, 0.01237, 4.243135], [5.650242, 5.703239, 3.940017], [2.869654, 0.011768, 3.940017], [5.957701, 0.894722, 14.230607], [5.34158, 4.777254, 14.230607], [1.943669, 0.32043, 14.230607], [4.237831, -1.39944, 14.533725], [9.355611, 5.351546, 14.230607], [5.110227, 6.800892, 12.319013], [7.331974, 5.120194, 12.319013], [3.967307, 0.551783, 12.319013], [6.189053, -1.128916, 12.319013], [0.002403, 0.01237, 12.234679], [4.237831, -1.39944, 10.301166], [9.308947, 5.361338, 10.301166], [5.947909, 0.848057, 10.301166], [5.351372, 4.823919, 10.301166], [1.990334, 0.310638, 10.301166], [6.189053, -1.128916, 8.283318], [5.64964, 2.835988, 8.367652], [5.110227, 6.800892, 8.283318], [7.331974, 5.120194, 8.283318], [3.967307, 0.551783, 8.283318], [5.34158, 4.777254, 6.371724], [1.943669, 0.32043, 6.371724], [4.237831, -1.39944, 6.068606], [9.355611, 5.351546, 6.371724], [5.957701, 0.894722, 6.371724]]}}, {"cell": "Σ5(100) twist boundary with one Ag", "site": "in place of one Al, 0.1 Å from site 1, with like sites only 2.62 Å apart, 10 neighbours at 2.60–2.98 Å and the next at 3.69", "energy_from_the_grain_eV": -0.262, "k_mesh": [6, 6, 3], "energy_eV": -61099.75864715105, "stress_GPa": [[-0.1355, 0.0135, -0.0731], [0.0135, -0.1521, 0.0651], [-0.0731, 0.0651, 0.0813]], "total_site_moment_bohr_magnetons": 0.0, "start_made_by": "relaxation in the learned potential PET-OMat", "start_angstrom": {"symbols": ["Al", "Al", "Al", "Al", "Al", "Al", "Al", "Al", "Al", "Al", "Al", "Al", "Al", "Al", "Al", "Al", "Al", "Al", "Al", "Al", "Al", "Al", "Al", "Al", "Al", "Al", "Al", "Al", "Al", "Al", "Al", "Al", "Al", "Al", "Al", "Al", "Al", "Al", "Al", "Al", "Al", "Al", "Al", "Al", "Al", "Al", "Ag", "Al", "Al", "Al", "Al", "Al", "Al", "Al", "Al", "Al", "Al", "Al", "Al", "Al", "Al", "Al", "Al", "Al", "Al", "Al", "Al", "Al", "Al", "Al", "Al", "Al", "Al", "Al", "Al", "Al", "Al", "Al", "Al", "Al", "Al", "Al", "Al", "Al", "Al", "Al", "Al", "Al", "Al", "Al", "Al", "Al", "Al", "Al", "Al", "Al", "Al", "Al", "Al", "Al"], "cell": [[8.470856, -2.823619, 0.0], [2.823619, 8.470856, 0.0], [0.0, 0.0, 20.58118]], "positions": [[8.508262, 2.853647, 16.665917], [2.773919, 2.855069, 16.670228], [2.808338, 5.631529, 16.675992], [8.471308, -2.801851, 16.362917], [8.460287, 0.071956, 16.663337], [9.89434, 4.281807, 18.581684], [4.237233, 4.2437, 18.580556], [7.034414, 1.471588, 18.577754], [1.37373, 1.431438, 18.57695], [9.866918, 1.444605, 18.665526], [8.454756, -2.790116, 0.015605], [8.435251, 0.040118, 0.015359], [8.453899, 2.881461, 0.019234], [2.801768, 2.843007, 0.016491], [2.823063, 5.682207, 0.019355], [1.366589, 1.43629, 2.033083], [9.850817, 1.452253, 1.962811], [9.881876, 4.286126, 2.043081], [4.222698, 4.250513, 2.030472], [7.035919, 1.48518, 2.046888], [2.757745, 2.854879, 3.940977], [2.789763, 5.63508, 3.944812], [5.622418, 2.857911, 4.221623], [8.445804, 0.069061, 3.96291], [8.48569, 2.875792, 3.980335], [3.150739, 6.530521, 14.242125], [8.179342, -0.878063, 14.234883], [7.6007, 3.13386, 14.227014], [9.894083, 1.423622, 14.537107], [3.717423, 2.517602, 14.244775], [7.951616, 1.14065, 12.322022], [1.702076, 2.284827, 12.324322], [9.633828, 3.36569, 12.324949], [3.382901, 4.50608, 12.327902], [5.660619, 2.820314, 12.237393], [9.910915, 1.413046, 10.305499], [3.674891, 2.520707, 10.309107], [3.155152, 6.476838, 10.31232], [8.195001, -0.851173, 10.314758], [7.656449, 3.11722, 10.31786], [3.400773, 4.495689, 8.269098], [8.48301, -2.832707, 8.367391], [7.957618, 1.11032, 8.319294], [1.718294, 2.278711, 8.286826], [9.659621, 3.366431, 8.303311], [8.197493, -0.892949, 6.38966], [7.642661, 3.106827, 6.424556], [9.911031, 1.409033, 6.080519], [3.73394, 2.497362, 6.355215], [3.165394, 6.528226, 6.375037], [2.863189, 0.030963, 16.666842], [8.42094, 5.677758, 16.667112], [5.636187, -0.014528, 16.672423], [5.648378, 2.846517, 16.360851], [5.63459, 5.719545, 16.659716], [4.249088, 1.460088, 18.579945], [7.060721, -1.403973, 18.578887], [4.210023, 7.115229, 18.576546], [7.0219, 4.255802, 18.576444], [4.222081, -1.380054, 18.662161], [5.635089, 2.858976, 0.018984], [5.608872, 5.680281, 0.01466], [2.803493, 0.056096, 0.007885], [8.452903, 5.662721, 0.015933], [5.652258, 0.037906, 0.014546], [7.015405, 4.262307, 2.043036], [4.205662, -1.371869, 1.934934], [4.23396, 1.463558, 2.019193], [7.059369, -1.389724, 2.021448], [4.198869, 7.120703, 2.034215], [8.414126, 5.71888, 3.920462], [5.61801, 0.006301, 3.920154], [-0.004884, 0.020261, 4.247353], [5.616288, 5.72838, 3.948159], [2.850559, 0.032403, 3.942975], [5.972113, 0.885129, 14.236479], [5.359296, 4.767586, 14.230995], [1.951089, 0.31001, 14.231691], [4.245786, -1.398873, 14.537654], [9.363969, 5.34202, 14.241233], [5.125589, 6.78898, 12.323277], [7.347503, 5.111332, 12.318969], [3.981219, 0.540983, 12.326919], [6.204616, -1.140931, 12.326823], [0.016093, -0.004533, 12.242899], [4.256991, -1.401957, 10.309346], [9.323902, 5.345947, 10.30441], [5.970962, 0.829422, 10.304471], [5.373734, 4.801636, 10.29971], [2.006626, 0.293816, 10.299639], [6.208738, -1.151492, 8.268672], [5.66405, 2.807383, 8.372689], [5.134642, 6.774933, 8.286339], [7.352171, 5.111308, 8.303734], [4.002428, 0.534447, 8.275757], [5.384866, 4.748441, 6.363132], [1.959667, 0.293141, 6.389021], [4.24705, -1.406739, 6.069802], [9.358023, 5.331485, 6.341801], [5.999644, 0.880593, 6.34769]]}, "relaxed_by_dft_angstrom": {"symbols": ["Al", "Al", "Al", "Al", "Al", "Al", "Al", "Al", "Al", "Al", "Al", "Al", "Al", "Al", "Al", "Al", "Al", "Al", "Al", "Al", "Al", "Al", "Al", "Al", "Al", "Al", "Al", "Al", "Al", "Al", "Al", "Al", "Al", "Al", "Al", "Al", "Al", "Al", "Al", "Al", "Al", "Al", "Al", "Al", "Al", "Al", "Ag", "Al", "Al", "Al", "Al", "Al", "Al", "Al", "Al", "Al", "Al", "Al", "Al", "Al", "Al", "Al", "Al", "Al", "Al", "Al", "Al", "Al", "Al", "Al", "Al", "Al", "Al", "Al", "Al", "Al", "Al", "Al", "Al", "Al", "Al", "Al", "Al", "Al", "Al", "Al", "Al", "Al", "Al", "Al", "Al", "Al", "Al", "Al", "Al", "Al", "Al", "Al", "Al", "Al"], "cell": [[8.470856, -2.823619, 0.0], [2.823619, 8.470856, 0.0], [0.0, 0.0, 20.58118]], "positions": [[8.506588, 2.853658, 16.670767], [2.770296, 2.854903, 16.665365], [2.810194, 5.633078, 16.671008], [8.463485, -2.797803, 16.368512], [8.451836, 0.076374, 16.659327], [9.893981, 4.281872, 18.579729], [4.235258, 4.242769, 18.577528], [7.031082, 1.472245, 18.579282], [1.370935, 1.43334, 18.574202], [9.866674, 1.442971, 18.660623], [8.455132, -2.786789, 0.016277], [8.433364, 0.035856, 0.013003], [8.454568, 2.880308, 0.01479], [2.805293, 2.839253, 0.014087], [2.824099, 5.681097, 0.016745], [1.368377, 1.435848, 2.030587], [9.857168, 1.448104, 1.948428], [9.882544, 4.287789, 2.037714], [4.226704, 4.249999, 2.034212], [7.029819, 1.476022, 2.035742], [2.764547, 2.855438, 3.938664], [2.784354, 5.635024, 3.93445], [5.628303, 2.865115, 4.238451], [8.452468, 0.069973, 3.943512], [8.483765, 2.868632, 3.965958], [3.152109, 6.53212, 14.236288], [8.18387, -0.883613, 14.232634], [7.602135, 3.131082, 14.233012], [9.895136, 1.420617, 14.536207], [3.720899, 2.514829, 14.241884], [7.95601, 1.13788, 12.325689], [1.704514, 2.282853, 12.320568], [9.633728, 3.363877, 12.326286], [3.382947, 4.504003, 12.325173], [5.663683, 2.817103, 12.245454], [9.904096, 1.411242, 10.30289], [3.675244, 2.52289, 10.307704], [3.152246, 6.477349, 10.305264], [8.191673, -0.848063, 10.307438], [7.657212, 3.116886, 10.326577], [3.392118, 4.501088, 8.27201], [8.490337, -2.834112, 8.36477], [7.954981, 1.116757, 8.306152], [1.702528, 2.282262, 8.281373], [9.64903, 3.357423, 8.292164], [8.182199, -0.899405, 6.37009], [7.640778, 3.096052, 6.418289], [9.902416, 1.403226, 6.069886], [3.720879, 2.513392, 6.363047], [3.179689, 6.522257, 6.367586], [2.856351, 0.031101, 16.672147], [8.417612, 5.676438, 16.66586], [5.62803, -0.012003, 16.677008], [5.644156, 2.849247, 16.367444], [5.63404, 5.721767, 16.66325], [4.245708, 1.461211, 18.583066], [7.058409, -1.404576, 18.577293], [4.207806, 7.115373, 18.57848], [7.020928, 4.257386, 18.577081], [4.220747, -1.380183, 18.663588], [5.634773, 2.862024, 0.019721], [5.608748, 5.682333, 0.016542], [2.808089, 0.05487, 0.014292], [8.454746, 5.661629, 0.015348], [5.652461, 0.032775, 0.014854], [7.014744, 4.263011, 2.044389], [4.216482, -1.374256, 1.944122], [4.24271, 1.466111, 2.022718], [7.056082, -1.400171, 2.034199], [4.200158, 7.119676, 2.034232], [8.411712, 5.712968, 3.936967], [5.627863, 0.011374, 3.936066], [-0.008297, 0.020591, 4.241836], [5.614243, 5.734487, 3.956268], [2.856691, 0.038513, 3.932276], [5.979396, 0.882996, 14.241592], [5.357472, 4.766079, 14.23611], [1.955729, 0.307883, 14.230341], [4.248853, -1.399692, 14.540205], [9.365397, 5.339054, 14.240966], [5.126535, 6.785497, 12.321436], [7.346862, 5.108503, 12.326837], [3.985747, 0.535295, 12.327238], [6.206201, -1.143717, 12.325192], [0.017612, -0.001565, 12.238075], [4.259697, -1.413084, 10.304417], [9.327115, 5.341115, 10.304699], [5.968033, 0.830995, 10.308449], [5.373844, 4.804039, 10.308842], [2.010529, 0.295281, 10.309128], [6.205571, -1.149775, 8.271386], [5.668728, 2.8187, 8.382693], [5.141859, 6.782913, 8.282784], [7.359809, 5.104841, 8.298897], [3.991307, 0.542662, 8.282492], [5.396987, 4.753299, 6.377014], [1.960043, 0.30635, 6.375596], [4.256304, -1.386532, 6.068178], [9.36406, 5.315678, 6.356663], [5.990244, 0.896942, 6.369179]]}}, {"cell": "Σ5(100) twist boundary with one Ag", "site": "in place of one Al, 0.1 Å from site 2, 12 neighbours at 2.86–3.03 Å and the next at 3.98", "energy_from_the_grain_eV": -0.043, "k_mesh": [6, 6, 3], "energy_eV": -61099.5394374355, "stress_GPa": [[-0.1763, -0.0, 0.0], [-0.0, -0.1763, 0.0], [0.0, 0.0, -0.0162]], "total_site_moment_bohr_magnetons": 0.0, "start_made_by": "relaxation in the learned potential PET-OMat", "start_angstrom": {"symbols": ["Al", "Al", "Al", "Al", "Al", "Al", "Al", "Al", "Al", "Al", "Al", "Al", "Al", "Al", "Al", "Al", "Al", "Al", "Al", "Al", "Al", "Al", "Al", "Al", "Al", "Al", "Al", "Al", "Al", "Al", "Al", "Al", "Al", "Al", "Al", "Al", "Al", "Al", "Al", "Al", "Al", "Al", "Al", "Al", "Al", "Al", "Al", "Al", "Al", "Al", "Al", "Al", "Al", "Al", "Al", "Al", "Al", "Al", "Al", "Al", "Al", "Al", "Al", "Al", "Al", "Al", "Al", "Al", "Al", "Al", "Al", "Al", "Ag", "Al", "Al", "Al", "Al", "Al", "Al", "Al", "Al", "Al", "Al", "Al", "Al", "Al", "Al", "Al", "Al", "Al", "Al", "Al", "Al", "Al", "Al", "Al", "Al", "Al", "Al", "Al"], "cell": [[8.470856, -2.823619, 0.0], [2.823619, 8.470856, 0.0], [0.0, 0.0, 20.58118]], "positions": [[8.518826, 2.839787, 16.665215], [2.78189, 2.839127, 16.665215], [2.826077, 5.619372, 16.66535], [8.473976, -2.807781, 16.363094], [8.474639, 0.059541, 16.66535], [9.911085, 4.265621, 18.577907], [4.251083, 4.225573, 18.574123], [7.049633, 1.453341, 18.574123], [1.38963, 1.413292, 18.577907], [9.885786, 1.427647, 18.659162], [8.473976, -2.807781, 0.018004], [8.454951, 0.017212, 0.012612], [8.473919, 2.859549, 0.009333], [2.826796, 2.819363, 0.009333], [2.845765, 5.661701, 0.012612], [1.39676, 1.419401, 2.029059], [9.885786, 1.427647, 1.949219], [9.903955, 4.259512, 2.029059], [4.247214, 4.226427, 2.030647], [7.053502, 1.452486, 2.030647], [2.787226, 2.838916, 3.94114], [2.82268, 5.614094, 3.949425], [5.650358, 2.839457, 4.241598], [8.478036, 0.064819, 3.949425], [8.51349, 2.839997, 3.94114], [3.134041, 6.546424, 14.233228], [8.166675, -0.86751, 14.233228], [7.592367, 3.147573, 14.234746], [9.885786, 1.427647, 14.535495], [3.708348, 2.531341, 14.234746], [7.934925, 1.156678, 12.325214], [1.685065, 2.298825, 12.321017], [9.61565, 3.380088, 12.321017], [3.36579, 4.522235, 12.325214], [5.650358, 2.839457, 12.240529], [9.885786, 1.427647, 10.309501], [3.662292, 2.541878, 10.309469], [3.127173, 6.498438, 10.300937], [8.173542, -0.819524, 10.300937], [7.638423, 3.137036, 10.309469], [3.371393, 4.515247, 8.295055], [8.473976, -2.807781, 8.370546], [7.929322, 1.163666, 8.295055], [1.679448, 2.305615, 8.283744], [9.621267, 3.373298, 8.283744], [8.155356, -0.856386, 6.392528], [7.592424, 3.143997, 6.374899], [9.885786, 1.427647, 6.067899], [3.708291, 2.534916, 6.374899], [3.14536, 6.5353, 6.392528], [2.870441, 0.015176, 16.66535], [8.430274, 5.663738, 16.66535], [5.650687, -0.02901, 16.665215], [5.650358, 2.839457, 16.361241], [5.650028, 5.707924, 16.665215], [4.264242, 1.440182, 18.574123], [7.076523, -1.421271, 18.577907], [4.224193, 7.100185, 18.577907], [7.036472, 4.238731, 18.574123], [4.238548, -1.395971, 18.659162], [5.650358, 2.839457, 0.011211], [5.630265, 5.663019, 0.009333], [2.828113, 0.034864, 0.012612], [8.472602, 5.64405, 0.012612], [5.67045, 0.015894, 0.009333], [7.037327, 4.2426, 2.030647], [4.238548, -1.395971, 1.949219], [4.263387, 1.436313, 2.030647], [7.070414, -1.41414, 2.029059], [4.230301, 7.093054, 2.029059], [8.424996, 5.667135, 3.949425], [5.650897, -0.023675, 3.94114], [0.00312, 0.015838, 4.327198], [5.649818, 5.702588, 3.94114], [2.87572, 0.011778, 3.949425], [5.958473, 0.897448, 14.234746], [5.342242, 4.781466, 14.234746], [1.943391, 0.32314, 14.233228], [4.238548, -1.395971, 14.535495], [9.357323, 5.355774, 14.233228], [5.109725, 6.804749, 12.321017], [7.333136, 5.124024, 12.325214], [3.967579, 0.55489, 12.325214], [6.190989, -1.125836, 12.321017], [0.00312, 0.015838, 12.232431], [4.238548, -1.395971, 10.309501], [9.309337, 5.36264, 10.300937], [5.947938, 0.85139, 10.309469], [5.352777, 4.827523, 10.309469], [1.991378, 0.316273, 10.300937], [6.184199, -1.131452, 8.283744], [5.650358, 2.839457, 8.373844], [5.116515, 6.810366, 8.283744], [7.326148, 5.118421, 8.295055], [3.974567, 0.560494, 8.295055], [5.345817, 4.781523, 6.374899], [1.954515, 0.334459, 6.392528], [4.238548, -1.395971, 6.067899], [9.346199, 5.344454, 6.392528], [5.954898, 0.89739, 6.374899]]}, "relaxed_by_dft_angstrom": {"symbols": ["Al", "Al", "Al", "Al", "Al", "Al", "Al", "Al", "Al", "Al", "Al", "Al", "Al", "Al", "Al", "Al", "Al", "Al", "Al", "Al", "Al", "Al", "Al", "Al", "Al", "Al", "Al", "Al", "Al", "Al", "Al", "Al", "Al", "Al", "Al", "Al", "Al", "Al", "Al", "Al", "Al", "Al", "Al", "Al", "Al", "Al", "Al", "Al", "Al", "Al", "Al", "Al", "Al", "Al", "Al", "Al", "Al", "Al", "Al", "Al", "Al", "Al", "Al", "Al", "Al", "Al", "Al", "Al", "Al", "Al", "Al", "Al", "Ag", "Al", "Al", "Al", "Al", "Al", "Al", "Al", "Al", "Al", "Al", "Al", "Al", "Al", "Al", "Al", "Al", "Al", "Al", "Al", "Al", "Al", "Al", "Al", "Al", "Al", "Al", "Al"], "cell": [[8.470856, -2.823619, 0.0], [2.823619, 8.470856, 0.0], [0.0, 0.0, 20.58118]], "positions": [[8.518825, 2.839786, 16.665215], [2.78189, 2.839127, 16.665215], [2.826077, 5.619373, 16.66535], [8.473976, -2.807781, 16.363094], [8.474639, 0.059541, 16.66535], [9.911085, 4.265621, 18.577907], [4.251083, 4.225572, 18.574123], [7.049632, 1.453341, 18.574123], [1.38963, 1.413292, 18.577907], [9.885786, 1.427647, 18.659162], [8.473976, -2.807781, 0.018004], [8.454951, 0.017212, 0.012612], [8.47392, 2.859549, 0.009333], [2.826796, 2.819364, 0.009333], [2.845765, 5.661701, 0.012612], [1.39676, 1.419401, 2.029059], [9.885786, 1.427647, 1.949219], [9.903955, 4.259513, 2.029059], [4.247214, 4.226427, 2.030647], [7.053501, 1.452486, 2.030647], [2.787226, 2.838917, 3.94114], [2.822679, 5.614094, 3.949425], [5.650358, 2.839457, 4.241598], [8.478036, 0.064819, 3.949425], [8.513489, 2.839997, 3.94114], [3.134041, 6.546423, 14.233228], [8.166675, -0.86751, 14.233228], [7.592367, 3.147572, 14.234746], [9.885786, 1.427647, 14.535495], [3.708348, 2.531341, 14.234746], [7.934925, 1.156678, 12.325214], [1.685065, 2.298825, 12.321017], [9.61565, 3.380088, 12.321017], [3.36579, 4.522235, 12.325214], [5.650358, 2.839457, 12.240529], [9.885786, 1.427647, 10.309501], [3.662292, 2.541877, 10.309469], [3.127174, 6.498437, 10.300937], [8.173542, -0.819524, 10.300937], [7.638424, 3.137036, 10.309469], [3.371394, 4.515247, 8.295055], [8.473976, -2.807781, 8.370546], [7.929322, 1.163666, 8.295055], [1.679448, 2.305615, 8.283744], [9.621267, 3.373298, 8.283744], [8.155355, -0.856386, 6.392528], [7.592424, 3.143997, 6.374899], [9.885786, 1.427647, 6.067899], [3.708291, 2.534916, 6.374899], [3.14536, 6.535299, 6.392528], [2.870442, 0.015176, 16.66535], [8.430274, 5.663738, 16.66535], [5.650687, -0.029011, 16.665215], [5.650358, 2.839457, 16.361241], [5.650028, 5.707924, 16.665215], [4.264242, 1.440182, 18.574123], [7.076522, -1.421271, 18.577907], [4.224193, 7.100184, 18.577907], [7.036473, 4.238731, 18.574123], [4.238548, -1.395971, 18.659162], [5.650358, 2.839457, 0.011211], [5.630265, 5.663019, 0.009333], [2.828113, 0.034864, 0.012612], [8.472602, 5.64405, 0.012612], [5.67045, 0.015895, 0.009333], [7.037328, 4.2426, 2.030647], [4.238548, -1.395971, 1.949219], [4.263387, 1.436313, 2.030647], [7.070414, -1.414141, 2.029059], [4.230302, 7.093054, 2.029059], [8.424995, 5.667135, 3.949425], [5.650898, -0.023675, 3.94114], [0.00312, 0.015838, 4.327198], [5.649818, 5.702588, 3.94114], [2.87572, 0.011778, 3.949425], [5.958473, 0.897447, 14.234746], [5.342242, 4.781466, 14.234746], [1.943391, 0.32314, 14.233228], [4.238548, -1.395971, 14.535495], [9.357324, 5.355774, 14.233228], [5.109726, 6.804749, 12.321017], [7.333136, 5.124024, 12.325214], [3.967579, 0.554889, 12.325214], [6.190989, -1.125836, 12.321017], [0.00312, 0.015838, 12.232431], [4.238548, -1.395971, 10.309501], [9.309338, 5.362641, 10.300937], [5.947937, 0.851391, 10.309469], [5.352778, 4.827523, 10.309469], [1.991377, 0.316273, 10.300937], [6.184199, -1.131453, 8.283744], [5.650358, 2.839457, 8.373844], [5.116516, 6.810366, 8.283744], [7.326148, 5.118421, 8.295055], [3.974567, 0.560493, 8.295055], [5.345817, 4.781523, 6.374899], [1.954515, 0.334459, 6.392528], [4.238548, -1.395971, 6.067899], [9.3462, 5.344454, 6.392528], [5.954898, 0.89739, 6.374899]]}}, {"cell": "Σ5(100) twist boundary with one Ag", "site": "in place of one Al, 0.1 Å from site 3, with like sites only 2.79 Å apart, 12 neighbours at 2.73–2.95 Å and the next at 3.94", "energy_from_the_grain_eV": -0.011, "k_mesh": [6, 6, 3], "energy_eV": -61099.507201502376, "stress_GPa": [[-0.2162, -0.0131, 0.0525], [-0.0131, -0.2251, -0.0299], [0.0525, -0.0299, -0.0159]], "total_site_moment_bohr_magnetons": 0.0, "start_made_by": "relaxation in the learned potential PET-OMat", "start_angstrom": {"symbols": ["Al", "Al", "Al", "Al", "Al", "Al", "Al", "Al", "Al", "Al", "Al", "Al", "Al", "Al", "Al", "Al", "Al", "Al", "Al", "Al", "Al", "Al", "Al", "Al", "Al", "Al", "Al", "Al", "Al", "Al", "Al", "Al", "Al", "Al", "Al", "Al", "Al", "Al", "Al", "Al", "Al", "Al", "Ag", "Al", "Al", "Al", "Al", "Al", "Al", "Al", "Al", "Al", "Al", "Al", "Al", "Al", "Al", "Al", "Al", "Al", "Al", "Al", "Al", "Al", "Al", "Al", "Al", "Al", "Al", "Al", "Al", "Al", "Al", "Al", "Al", "Al", "Al", "Al", "Al", "Al", "Al", "Al", "Al", "Al", "Al", "Al", "Al", "Al", "Al", "Al", "Al", "Al", "Al", "Al", "Al", "Al", "Al", "Al", "Al", "Al"], "cell": [[8.470856, -2.823619, 0.0], [2.823619, 8.470856, 0.0], [0.0, 0.0, 20.58118]], "positions": [[8.528992, 2.836301, 16.664186], [2.792525, 2.835928, 16.674263], [2.84065, 5.613512, 16.666376], [8.475309, -2.810679, 16.367008], [8.490347, 0.054826, 16.671666], [9.92509, 4.258698, 18.57721], [4.266115, 4.2204, 18.580015], [7.063281, 1.44682, 18.578044], [1.403228, 1.406786, 18.580568], [9.900354, 1.423632, 18.664385], [8.49098, -2.816439, 0.015086], [8.473457, 0.007158, 0.015886], [8.491447, 2.849922, 0.013966], [2.844535, 2.809718, 0.012257], [2.865463, 5.656792, 0.012483], [1.41456, 1.402841, 2.032083], [9.90935, 1.418974, 1.944031], [9.929453, 4.25205, 2.030695], [4.271053, 4.217986, 2.025905], [7.068219, 1.440271, 2.031899], [2.805141, 2.828776, 3.942784], [2.855159, 5.61098, 3.943639], [5.652038, 2.823405, 4.239847], [8.499335, 0.048331, 3.935078], [8.534718, 2.822819, 3.938233], [3.116247, 6.55507, 14.238477], [8.148339, -0.854309, 14.23791], [7.580947, 3.149557, 14.237145], [9.879629, 1.427702, 14.534165], [3.696637, 2.536876, 14.238419], [7.912666, 1.16575, 12.314286], [1.663763, 2.310636, 12.325566], [9.59525, 3.384851, 12.321939], [3.351266, 4.532123, 12.334545], [5.632124, 2.849317, 12.243616], [9.872469, 1.439839, 10.313768], [3.641065, 2.554224, 10.314718], [3.104185, 6.512948, 10.311803], [8.151807, -0.812046, 10.312328], [7.611584, 3.154616, 10.316946], [3.356889, 4.540685, 8.29558], [8.466188, -2.788842, 8.379686], [7.935342, 1.183594, 8.184816], [1.681709, 2.29942, 8.286493], [9.606526, 3.410161, 8.290378], [8.146808, -0.888396, 6.345942], [7.564319, 3.200635, 6.336835], [9.896785, 1.437311, 6.04653], [3.696974, 2.541879, 6.388379], [3.117039, 6.555906, 6.379959], [2.882441, 0.012147, 16.667276], [8.439658, 5.661079, 16.675006], [5.665679, -0.032198, 16.664138], [5.65298, 2.834043, 16.363765], [5.666275, 5.702047, 16.675098], [4.279108, 1.433902, 18.577864], [7.088825, -1.42487, 18.580942], [4.239471, 7.094276, 18.5786], [7.05133, 4.230574, 18.581244], [4.254775, -1.398658, 18.664381], [5.666212, 2.828982, 0.015282], [5.64999, 5.655648, 0.014144], [2.84534, 0.026571, 0.014188], [8.490516, 5.634387, 0.015009], [5.688308, 0.006824, 0.017968], [7.056431, 4.225219, 2.029782], [4.258748, -1.404568, 1.949181], [4.284718, 1.428287, 2.037066], [7.096428, -1.434193, 2.032345], [4.248153, 7.091608, 2.031081], [8.445857, 5.648513, 3.943686], [5.681048, -0.047991, 3.9499], [0.016746, -0.007713, 4.23161], [5.673725, 5.694555, 3.939189], [2.89559, 0.004536, 3.95345], [5.943443, 0.903722, 14.231958], [5.325329, 4.787762, 14.246476], [1.930979, 0.333163, 14.245173], [4.233042, -1.397762, 14.540643], [9.344745, 5.360598, 14.239833], [5.09098, 6.815078, 12.333369], [7.31337, 5.133437, 12.337249], [3.946552, 0.562479, 12.332189], [6.172751, -1.120454, 12.324241], [-0.016096, 0.023198, 12.247008], [4.215769, -1.394529, 10.315651], [9.288922, 5.370953, 10.310593], [5.915074, 0.856237, 10.322692], [5.328707, 4.83696, 10.316548], [1.971673, 0.330623, 10.315105], [6.160704, -1.130559, 8.290767], [5.623644, 2.85659, 8.379727], [5.094419, 6.811675, 8.291279], [7.307321, 5.128298, 8.2938], [3.949103, 0.559785, 8.301766], [5.320092, 4.783696, 6.372334], [1.93721, 0.325637, 6.375104], [4.237975, -1.410397, 6.078513], [9.351253, 5.368455, 6.382135], [5.907563, 0.90357, 6.370683]]}, "relaxed_by_dft_angstrom": {"symbols": ["Al", "Al", "Al", "Al", "Al", "Al", "Al", "Al", "Al", "Al", "Al", "Al", "Al", "Al", "Al", "Al", "Al", "Al", "Al", "Al", "Al", "Al", "Al", "Al", "Al", "Al", "Al", "Al", "Al", "Al", "Al", "Al", "Al", "Al", "Al", "Al", "Al", "Al", "Al", "Al", "Al", "Al", "Ag", "Al", "Al", "Al", "Al", "Al", "Al", "Al", "Al", "Al", "Al", "Al", "Al", "Al", "Al", "Al", "Al", "Al", "Al", "Al", "Al", "Al", "Al", "Al", "Al", "Al", "Al", "Al", "Al", "Al", "Al", "Al", "Al", "Al", "Al", "Al", "Al", "Al", "Al", "Al", "Al", "Al", "Al", "Al", "Al", "Al", "Al", "Al", "Al", "Al", "Al", "Al", "Al", "Al", "Al", "Al", "Al", "Al"], "cell": [[8.470856, -2.823619, 0.0], [2.823619, 8.470856, 0.0], [0.0, 0.0, 20.58118]], "positions": [[8.530661, 2.832546, 16.665423], [2.792437, 2.834666, 16.669445], [2.842289, 5.611851, 16.664957], [8.480094, -2.813107, 16.369169], [8.48926, 0.055449, 16.670411], [9.925624, 4.255626, 18.579204], [4.267779, 4.217995, 18.57869], [7.065357, 1.445309, 18.579318], [1.404002, 1.406453, 18.578747], [9.901297, 1.422674, 18.663917], [8.491204, -2.81869, 0.014027], [8.472059, 0.007599, 0.014215], [8.491374, 2.849852, 0.017153], [2.843133, 2.810272, 0.015141], [2.86501, 5.653747, 0.01491], [1.409381, 1.402299, 2.030968], [9.905188, 1.420074, 1.947167], [9.929153, 4.253657, 2.034447], [4.274611, 4.216311, 2.024613], [7.067028, 1.442839, 2.032657], [2.812897, 2.828291, 3.931877], [2.859299, 5.609809, 3.937453], [5.666591, 2.828791, 4.244694], [8.502016, 0.048931, 3.933254], [8.538965, 2.826634, 3.94454], [3.113283, 6.557293, 14.235719], [8.150525, -0.860468, 14.240021], [7.574648, 3.158082, 14.243161], [9.873444, 1.430287, 14.537706], [3.696165, 2.537391, 14.23418], [7.918894, 1.165517, 12.33447], [1.668107, 2.307146, 12.324989], [9.594437, 3.385483, 12.325233], [3.34781, 4.530534, 12.329469], [5.63502, 2.845791, 12.243494], [9.865597, 1.43455, 10.31146], [3.643244, 2.550442, 10.309682], [3.105512, 6.505388, 10.316293], [8.15628, -0.812215, 10.310225], [7.619299, 3.149352, 10.315326], [3.357276, 4.536544, 8.295983], [8.461173, -2.803719, 8.376656], [7.921968, 1.17912, 8.200342], [1.67273, 2.306166, 8.28675], [9.604692, 3.392353, 8.289408], [8.144932, -0.876636, 6.352108], [7.571616, 3.187095, 6.351236], [9.903282, 1.43217, 6.035585], [3.690961, 2.547851, 6.385728], [3.112529, 6.549447, 6.376433], [2.88268, 0.010863, 16.669408], [8.441682, 5.658092, 16.673451], [5.666998, -0.035143, 16.668422], [5.655893, 2.833047, 16.368696], [5.668052, 5.698885, 16.67554], [4.277819, 1.433563, 18.578331], [7.09193, -1.427747, 18.579744], [4.238989, 7.092137, 18.576787], [7.053206, 4.227784, 18.58039], [4.255928, -1.401613, 18.664802], [5.668222, 2.830293, 0.015013], [5.649577, 5.655805, 0.013616], [2.84514, 0.028206, 0.012843], [8.491062, 5.634524, 0.017179], [5.689743, 0.008191, 0.015476], [7.057267, 4.225722, 2.033069], [4.258211, -1.404535, 1.947513], [4.283321, 1.428006, 2.033729], [7.095857, -1.431674, 2.031854], [4.243972, 7.091224, 2.029778], [8.445802, 5.655527, 3.942376], [5.676079, -0.040769, 3.94601], [0.009794, -0.001881, 4.240073], [5.674223, 5.695041, 3.934743], [2.883919, 0.005315, 3.944832], [5.941538, 0.904087, 14.237535], [5.317849, 4.787578, 14.246049], [1.934051, 0.334718, 14.245991], [4.229494, -1.394761, 14.545338], [9.343268, 5.361638, 14.236099], [5.095963, 6.812282, 12.337685], [7.314712, 5.131487, 12.334574], [3.951265, 0.560114, 12.331553], [6.174824, -1.117435, 12.326427], [-0.012483, 0.023657, 12.24482], [4.222942, -1.38648, 10.314808], [9.290678, 5.37121, 10.308821], [5.929336, 0.861163, 10.315061], [5.335154, 4.838417, 10.318376], [1.97211, 0.324396, 10.315193], [6.163695, -1.125734, 8.288984], [5.623662, 2.863062, 8.377314], [5.091426, 6.815545, 8.291156], [7.309566, 5.140968, 8.292911], [3.941429, 0.561021, 8.293575], [5.319766, 4.792023, 6.371142], [1.926984, 0.337224, 6.370398], [4.225684, -1.396391, 6.070747], [9.341678, 5.362602, 6.386141], [5.910143, 0.904444, 6.372428]]}}], "run_times": ["r²SCAN equation of state in the DFT code (1 atoms): 5 s on 16 vCPUs (AMD EPYC).", "vibrations with the learned potential PET-OMat (108 atoms): 67 s on 16 vCPUs (Intel Xeon).", "search for sites, and vibrations, with the learned potential PET-OMat, 4 runs (88 to 108 atoms): 67 to 186 s each on 16 vCPUs (AMD EPYC, Intel Xeon).", "r²SCAN relaxation, 15 runs (88 to 108 atoms): 35 to 366 s each on 16 vCPUs (AMD EPYC, Intel Xeon).", "search for the boundary's structure with the learned potential PET-OMat, 3 runs (88 to 100 atoms): 37 to 52 s each on 16 vCPUs (Intel Xeon)."]}